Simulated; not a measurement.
{"material": "P in Pd at 400 K", "family": "solutes at the grain boundaries of liners, plugs and other chip metals", "design": {"metal": "Pd", "solute": "P", "kelvin": 400}, "subject": "A solute's segregation to high-angle grain boundaries of a metal", "method": "The DFT code: r²SCAN with PAW at 420 eV and Gaussian smearing of 0.2 eV, extrapolated to none, with spin where the host is Co, and a starting spin on solutes that may keep one. One solute lies in a crystal of 96 to 128 atoms, or at one of three high-angle boundaries in a periodic bicrystal of 80 to 112. The learned potential PET-OMat (or PET-MAD, for Ti, and for O and F in Co, Mo and W) picks up to four sites at each, and DFT relaxes them. The boundaries' widths, the harmonic vibrations and the thermal expansion come from such a potential. White and Coghlan's isotherm combines the sites. Each energy is corrected, from DFT's stress, for the strain that the cell would release if the grain could swell or the boundary widen. The boundary's stiffness is the potential's.", "check_against_measurements": {"summary": "No usable free energy of one solute was found measured in any of these metals, so the checks are on others. On fourteen pairs in Cu, Ni, Al, Pt and Nb, the change between two solutes was 0.28 eV off, against 0.46 for predicting no change, and on ten in Fe it was 0.55 against 0.35, mostly since P and S were 1.1 and 0.7 eV too strong, with nearly every large change in the right direction. The measured values were about 0.6 of ours, so the error grows with the strength. Four pairs in hcp metals were checked, which is too few for a verdict. Ca and Y in Mg (−0.37 and −0.25 eV) were near the −0.32 and −0.27 that we derived from single boundaries' profiles (Mouhib 2024, whose own value from the peak is about −0.16, and Robson 2016). Co and Cr in Zr were too strong by 1.2 and 0.5 eV, against tracer diffusion's −0.07 and 0 (Corvalán Moya 2007), and the cause is unchecked. In an as-grown Ru film, which needn't be at equilibrium, one impurity that segregates in our calculation wasn't enriched at the boundaries (Wang and co-workers). Nothing checks the deepest site or the added volume, and the clean boundaries' energies, which the reports print, failed a check against hot metals, by threefold in W and Mo.", "properties": {"free energy of segregation to the boundaries": {"bar": "unchecked", "least_change_taken_as_resolved": "0.7 eV"}}, "failed": {"a clean boundary's energy": "an error in a change of 0.60 in the logarithm, against a bar of 0.30 and 0.50 for predicting no change"}}, "limits": "Three ordered boundaries stand for a polycrystal's. The sites fill independently, so solutes neither attract nor repel one another, beyond their own images 5 to 10 Å away. Whether the solute would dissolve or precipitate isn't tested. A site is set aside if the boundary rebuilds around it and stays so without the solute. In the small cell one grain can slide about 1 Å towards a solute. Such sites are kept, and their number is rough. A solute with no preference comes out near −0.05 eV, since the sites that are counted can make several monolayers. The boundaries in Ti, hcp Co and Au include twins or other boundaries of low energy, since some that are more general rebuild in the potential. r²SCAN in the DFT code gives hcp Co a fault of −75 mJ/m², against a measured 27 (Korner 1983), and magnetises Pd, which is held nonmagnetic here. The causes are unchecked. A solute with spin starts from one state in each cell, and no lower one is sought. In test cells of non-magnetic metals, of which only Cu's had a grain boundary, other starts lowered none by more than 0.13 eV, except Co in Au (0.7 eV). At the twist boundaries of Ti and hcp Co, the k-mesh lacks some of the cell's symmetry along its long axis, which the DFT code may warn of. The effect wasn't measured.", "values": [{"property": "volume that one dissolved atom adds", "value": 19.827, "unit": "Å³"}, {"property": "free energy of segregation to the boundaries", "value": -1.482, "unit": "eV"}, {"property": "segregation energy at the deepest site that was calculated", "value": -1.8, "unit": "eV"}], "free_energy_of_segregation_eV_by_kelvin": {"400": -1.482, "500": -1.439, "600": -1.4, "700": -1.362, "800": -1.324, "900": -1.286}, "report": "Pd is fcc here, with a = 3.908 Å and a bulk modulus of 184 GPa.\nIn the grain, P (interstitial, 6 neighbours at 2.16 Å and the next at 3.43) changes the volume by +19.83 Å³, or +133% of one Pd atom's. The learned potential PET-OMat relaxed that cell, and r²SCAN's forces on it were too small to ask for a further step.\nAnother site there (in place of one Pd, 8 neighbours at 2.35–2.81 Å and the next at 3.23) is 0.47 eV higher.\nThe energy to move one P from the grain to each site, without vibrations, so that a negative one attracts it. The learned potential PET-OMat picked and first relaxed these sites, and r²SCAN in the DFT code relaxed them further wherever its forces asked for that. A site's number names a place in that clean boundary, and is the same for every solute in this metal. Its count can take in other sites that are nearly alike.\n  Σ5(210) tilt, clean 0.96 J/m² at 0 K:\n    -1.80 eV, counted as 5.9 sites/nm² (in place of one Pd, 0.4 Å from site 1, 9 neighbours at 2.31–2.70 Å and the next at 3.49)\n    -1.71 eV, counted as 5.9 sites/nm² (in place of one Pd, 0.5 Å from site 2, 9 neighbours at 2.28–2.82 Å and the next at 3.46)\n    -1.67 eV, counted as 5.9 sites/nm² (interstitial, 7 neighbours at 2.27–2.41 Å and the next at 2.96)\n  Σ9(221) tilt, clean 0.80 J/m² at 0 K:\n    -1.45 eV, counted as 8.7 sites/nm² (interstitial, with like sites only 2.75 Å apart, 8 neighbours at 2.24–2.52 Å and the next at 3.42)\n    -1.04 eV, counted as 3.6 sites/nm² (in place of one Pd, 0.7 Å from site 1, with like sites only 2.76 Å apart, 7 neighbours at 2.26–2.42 Å and the next at 3.09)\n    -0.99 eV, counted as 4.4 sites/nm² (in place of one Pd, 0.7 Å from site 1, with like sites only 2.76 Å apart, 7 neighbours at 2.26–2.41 Å and the next at 3.07)\n  Σ5(100) twist, clean 0.73 J/m² at 0 K:\n    -1.49 eV, counted as 10.5 sites/nm² (interstitial, with like sites only 2.64 Å apart, 8 neighbours at 2.29–2.40 Å and the next at 3.12)\n    -1.06 eV, counted as 21.0 sites/nm² (interstitial, with like sites only 2.28 Å apart, 6 neighbours at 2.22–2.34 Å and the next at 2.92)\n    -0.98 eV, counted as 21.0 sites/nm² (in place of one Pd, with the grains slid, 9 neighbours at 2.33–2.49 Å and the next at 3.52)\n    Sites set aside, since the metal stayed rebuilt in the potential once the solute was gone: 1.\nTo the three boundaries together, at 400 K and a quarter of a monolayer, the free energy of segregation is -1.48 eV. It would be -1.66 without the vibrations and thermal expansion, which are the learned potential's, on the structures that it relaxed.", "cells": [{"cell": "clean grain", "k_mesh": [3, 3, 3], "energy_eV": -754459.208143513, "stress_GPa": [[-0.0873, -0.0, -0.0], [-0.0, -0.0873, 0.0], [-0.0, 0.0, -0.0873]], "total_site_moment_bohr_magnetons": 0.0, "start_made_by": "the ideal lattice", "start_angstrom": {"symbols": ["Pd", "Pd", "Pd", "Pd", "Pd", "Pd", "Pd", "Pd", "Pd", "Pd", "Pd", "Pd", "Pd", "Pd", "Pd", "Pd", "Pd", "Pd", "Pd", "Pd", "Pd", "Pd", "Pd", "Pd", "Pd", "Pd", "Pd", "Pd", "Pd", "Pd", "Pd", "Pd", "Pd", "Pd", "Pd", "Pd", "Pd", "Pd", "Pd", "Pd", "Pd", "Pd", "Pd", "Pd", "Pd", "Pd", "Pd", "Pd", "Pd", "Pd", "Pd", "Pd", "Pd", "Pd", "Pd", "Pd", "Pd", "Pd", "Pd", "Pd", "Pd", "Pd", "Pd", "Pd", "Pd", "Pd", "Pd", "Pd", "Pd", "Pd", "Pd", "Pd", "Pd", "Pd", "Pd", "Pd", "Pd", "Pd", "Pd", "Pd", "Pd", "Pd", "Pd", "Pd", "Pd", "Pd", "Pd", "Pd", "Pd", "Pd", "Pd", "Pd", "Pd", "Pd", "Pd", "Pd", "Pd", "Pd", "Pd", "Pd", "Pd", "Pd", "Pd", "Pd", "Pd", "Pd", "Pd", "Pd"], "cell": [[11.7243, 0.0, 0.0], [0.0, 11.7243, 0.0], [0.0, 0.0, 11.7243]], "positions": [[0.0, 0.0, 0.0], [0.0, 1.95405, 1.95405], [1.95405, 0.0, 1.95405], [1.95405, 1.95405, 0.0], [0.0, 0.0, 3.9081], [0.0, 1.95405, 5.86215], [1.95405, 0.0, 5.86215], [1.95405, 1.95405, 3.9081], [0.0, 0.0, 7.8162], [0.0, 1.95405, 9.77025], [1.95405, 0.0, 9.77025], [1.95405, 1.95405, 7.8162], [0.0, 3.9081, 0.0], [0.0, 5.86215, 1.95405], [1.95405, 3.9081, 1.95405], [1.95405, 5.86215, 0.0], [0.0, 3.9081, 3.9081], [0.0, 5.86215, 5.86215], [1.95405, 3.9081, 5.86215], [1.95405, 5.86215, 3.9081], [0.0, 3.9081, 7.8162], [0.0, 5.86215, 9.77025], [1.95405, 3.9081, 9.77025], [1.95405, 5.86215, 7.8162], [0.0, 7.8162, 0.0], [0.0, 9.77025, 1.95405], [1.95405, 7.8162, 1.95405], [1.95405, 9.77025, 0.0], [0.0, 7.8162, 3.9081], [0.0, 9.77025, 5.86215], [1.95405, 7.8162, 5.86215], [1.95405, 9.77025, 3.9081], [0.0, 7.8162, 7.8162], [0.0, 9.77025, 9.77025], [1.95405, 7.8162, 9.77025], [1.95405, 9.77025, 7.8162], [3.9081, 0.0, 0.0], [3.9081, 1.95405, 1.95405], [5.86215, 0.0, 1.95405], [5.86215, 1.95405, 0.0], [3.9081, 0.0, 3.9081], [3.9081, 1.95405, 5.86215], [5.86215, 0.0, 5.86215], [5.86215, 1.95405, 3.9081], [3.9081, 0.0, 7.8162], [3.9081, 1.95405, 9.77025], [5.86215, 0.0, 9.77025], [5.86215, 1.95405, 7.8162], [3.9081, 3.9081, 0.0], [3.9081, 5.86215, 1.95405], [5.86215, 3.9081, 1.95405], [5.86215, 5.86215, 0.0], [3.9081, 3.9081, 3.9081], [3.9081, 5.86215, 5.86215], [5.86215, 3.9081, 5.86215], [5.86215, 5.86215, 3.9081], [3.9081, 3.9081, 7.8162], [3.9081, 5.86215, 9.77025], [5.86215, 3.9081, 9.77025], [5.86215, 5.86215, 7.8162], [3.9081, 7.8162, 0.0], [3.9081, 9.77025, 1.95405], [5.86215, 7.8162, 1.95405], [5.86215, 9.77025, 0.0], [3.9081, 7.8162, 3.9081], [3.9081, 9.77025, 5.86215], [5.86215, 7.8162, 5.86215], [5.86215, 9.77025, 3.9081], [3.9081, 7.8162, 7.8162], [3.9081, 9.77025, 9.77025], [5.86215, 7.8162, 9.77025], [5.86215, 9.77025, 7.8162], [7.8162, 0.0, 0.0], [7.8162, 1.95405, 1.95405], [9.77025, 0.0, 1.95405], [9.77025, 1.95405, 0.0], [7.8162, 0.0, 3.9081], [7.8162, 1.95405, 5.86215], [9.77025, 0.0, 5.86215], [9.77025, 1.95405, 3.9081], [7.8162, 0.0, 7.8162], [7.8162, 1.95405, 9.77025], [9.77025, 0.0, 9.77025], [9.77025, 1.95405, 7.8162], [7.8162, 3.9081, 0.0], [7.8162, 5.86215, 1.95405], [9.77025, 3.9081, 1.95405], [9.77025, 5.86215, 0.0], [7.8162, 3.9081, 3.9081], [7.8162, 5.86215, 5.86215], [9.77025, 3.9081, 5.86215], [9.77025, 5.86215, 3.9081], [7.8162, 3.9081, 7.8162], [7.8162, 5.86215, 9.77025], [9.77025, 3.9081, 9.77025], [9.77025, 5.86215, 7.8162], [7.8162, 7.8162, 0.0], [7.8162, 9.77025, 1.95405], [9.77025, 7.8162, 1.95405], [9.77025, 9.77025, 0.0], [7.8162, 7.8162, 3.9081], [7.8162, 9.77025, 5.86215], [9.77025, 7.8162, 5.86215], [9.77025, 9.77025, 3.9081], [7.8162, 7.8162, 7.8162], [7.8162, 9.77025, 9.77025], [9.77025, 7.8162, 9.77025], [9.77025, 9.77025, 7.8162]]}, "relaxed_by_dft_angstrom": {"symbols": ["Pd", "Pd", "Pd", "Pd", "Pd", "Pd", "Pd", "Pd", "Pd", "Pd", "Pd", "Pd", "Pd", "Pd", "Pd", "Pd", "Pd", "Pd", "Pd", "Pd", "Pd", "Pd", "Pd", "Pd", "Pd", "Pd", "Pd", "Pd", "Pd", "Pd", "Pd", "Pd", "Pd", "Pd", "Pd", "Pd", "Pd", "Pd", "Pd", "Pd", "Pd", "Pd", "Pd", "Pd", "Pd", "Pd", "Pd", "Pd", "Pd", "Pd", "Pd", "Pd", "Pd", "Pd", "Pd", "Pd", "Pd", "Pd", "Pd", "Pd", "Pd", "Pd", "Pd", "Pd", "Pd", "Pd", "Pd", "Pd", "Pd", "Pd", "Pd", "Pd", "Pd", "Pd", "Pd", "Pd", "Pd", "Pd", "Pd", "Pd", "Pd", "Pd", "Pd", "Pd", "Pd", "Pd", "Pd", "Pd", "Pd", "Pd", "Pd", "Pd", "Pd", "Pd", "Pd", "Pd", "Pd", "Pd", "Pd", "Pd", "Pd", "Pd", "Pd", "Pd", "Pd", "Pd", "Pd", "Pd"], "cell": [[11.7243, 0.0, 0.0], [0.0, 11.7243, 0.0], [0.0, 0.0, 11.7243]], "positions": [[0.0, 0.0, 0.0], [0.0, 1.95405, 1.95405], [1.95405, 0.0, 1.95405], [1.95405, 1.95405, 0.0], [0.0, 0.0, 3.9081], [0.0, 1.95405, 5.86215], [1.95405, 0.0, 5.86215], [1.95405, 1.95405, 3.9081], [0.0, 0.0, 7.8162], [0.0, 1.95405, 9.77025], [1.95405, 0.0, 9.77025], [1.95405, 1.95405, 7.8162], [0.0, 3.9081, 0.0], [0.0, 5.86215, 1.95405], [1.95405, 3.9081, 1.95405], [1.95405, 5.86215, 0.0], [0.0, 3.9081, 3.9081], [0.0, 5.86215, 5.86215], [1.95405, 3.9081, 5.86215], [1.95405, 5.86215, 3.9081], [0.0, 3.9081, 7.8162], [0.0, 5.86215, 9.77025], [1.95405, 3.9081, 9.77025], [1.95405, 5.86215, 7.8162], [0.0, 7.8162, 0.0], [0.0, 9.77025, 1.95405], [1.95405, 7.8162, 1.95405], [1.95405, 9.77025, 0.0], [0.0, 7.8162, 3.9081], [0.0, 9.77025, 5.86215], [1.95405, 7.8162, 5.86215], [1.95405, 9.77025, 3.9081], [0.0, 7.8162, 7.8162], [0.0, 9.77025, 9.77025], [1.95405, 7.8162, 9.77025], [1.95405, 9.77025, 7.8162], [3.9081, 0.0, 0.0], [3.9081, 1.95405, 1.95405], [5.86215, 0.0, 1.95405], [5.86215, 1.95405, 0.0], [3.9081, 0.0, 3.9081], [3.9081, 1.95405, 5.86215], [5.86215, 0.0, 5.86215], [5.86215, 1.95405, 3.9081], [3.9081, 0.0, 7.8162], [3.9081, 1.95405, 9.77025], [5.86215, 0.0, 9.77025], [5.86215, 1.95405, 7.8162], [3.9081, 3.9081, 0.0], [3.9081, 5.86215, 1.95405], [5.86215, 3.9081, 1.95405], [5.86215, 5.86215, 0.0], [3.9081, 3.9081, 3.9081], [3.9081, 5.86215, 5.86215], [5.86215, 3.9081, 5.86215], [5.86215, 5.86215, 3.9081], [3.9081, 3.9081, 7.8162], [3.9081, 5.86215, 9.77025], [5.86215, 3.9081, 9.77025], [5.86215, 5.86215, 7.8162], [3.9081, 7.8162, 0.0], [3.9081, 9.77025, 1.95405], [5.86215, 7.8162, 1.95405], [5.86215, 9.77025, 0.0], [3.9081, 7.8162, 3.9081], [3.9081, 9.77025, 5.86215], [5.86215, 7.8162, 5.86215], [5.86215, 9.77025, 3.9081], [3.9081, 7.8162, 7.8162], [3.9081, 9.77025, 9.77025], [5.86215, 7.8162, 9.77025], [5.86215, 9.77025, 7.8162], [7.8162, 0.0, 0.0], [7.8162, 1.95405, 1.95405], [9.77025, 0.0, 1.95405], [9.77025, 1.95405, 0.0], [7.8162, 0.0, 3.9081], [7.8162, 1.95405, 5.86215], [9.77025, 0.0, 5.86215], [9.77025, 1.95405, 3.9081], [7.8162, 0.0, 7.8162], [7.8162, 1.95405, 9.77025], [9.77025, 0.0, 9.77025], [9.77025, 1.95405, 7.8162], [7.8162, 3.9081, 0.0], [7.8162, 5.86215, 1.95405], [9.77025, 3.9081, 1.95405], [9.77025, 5.86215, 0.0], [7.8162, 3.9081, 3.9081], [7.8162, 5.86215, 5.86215], [9.77025, 3.9081, 5.86215], [9.77025, 5.86215, 3.9081], [7.8162, 3.9081, 7.8162], [7.8162, 5.86215, 9.77025], [9.77025, 3.9081, 9.77025], [9.77025, 5.86215, 7.8162], [7.8162, 7.8162, 0.0], [7.8162, 9.77025, 1.95405], [9.77025, 7.8162, 1.95405], [9.77025, 9.77025, 0.0], [7.8162, 7.8162, 3.9081], [7.8162, 9.77025, 5.86215], [9.77025, 7.8162, 5.86215], [9.77025, 9.77025, 3.9081], [7.8162, 7.8162, 7.8162], [7.8162, 9.77025, 9.77025], [9.77025, 7.8162, 9.77025], [9.77025, 9.77025, 7.8162]]}}, {"cell": "grain with one P", "site": "interstitial, 6 neighbours at 2.16 Å and the next at 3.43", "energy_from_the_grain_eV": 0.0, "k_mesh": [3, 3, 3], "energy_eV": -755219.7001564481, "stress_GPa": [[-2.3571, -0.0, 0.0], [-0.0, -2.3571, -0.0], [0.0, -0.0, -2.3571]], "total_site_moment_bohr_magnetons": 0.0, "start_made_by": "relaxation in the learned potential PET-OMat", "start_angstrom": {"symbols": ["Pd", "Pd", "Pd", "Pd", "Pd", "Pd", "Pd", "Pd", "Pd", "Pd", "Pd", "Pd", "Pd", "Pd", "Pd", "Pd", "Pd", "Pd", "Pd", "Pd", "Pd", "Pd", "Pd", "Pd", "Pd", "Pd", "Pd", "Pd", "Pd", "Pd", "Pd", "Pd", "Pd", "Pd", "Pd", "Pd", "Pd", "Pd", "Pd", "Pd", "Pd", "Pd", "Pd", "Pd", "Pd", "Pd", "Pd", "Pd", "Pd", "Pd", "Pd", "Pd", "Pd", "Pd", "Pd", "Pd", "Pd", "Pd", "Pd", "Pd", "Pd", "Pd", "Pd", "Pd", "Pd", "Pd", "Pd", "Pd", "Pd", "Pd", "Pd", "Pd", "Pd", "Pd", "Pd", "Pd", "Pd", "Pd", "Pd", "Pd", "Pd", "Pd", "Pd", "Pd", "Pd", "Pd", "Pd", "Pd", "Pd", "Pd", "Pd", "Pd", "Pd", "Pd", "Pd", "Pd", "Pd", "Pd", "Pd", "Pd", "Pd", "Pd", "Pd", "Pd", "Pd", "Pd", "Pd", "Pd", "P"], "cell": [[11.7243, 0.0, 0.0], [0.0, 11.7243, 0.0], [0.0, 0.0, 11.7243]], "positions": [[-0.207712, 0.002831, 0.005463], [-0.023036, 1.981276, 1.983908], [1.955409, 0.002831, 2.168584], [1.955409, 2.165952, 0.005463], [-0.040244, 0.002831, 3.95481], [-0.011722, 1.969962, 5.867613], [1.955409, 0.002831, 5.867613], [1.955409, 1.998484, 3.95481], [-0.040244, 0.002831, 7.780416], [-0.023036, 1.981276, 9.751318], [1.955409, 0.002831, 9.566642], [1.955409, 1.998484, 7.780416], [-0.040244, 3.952178, 0.005463], [-0.011722, 5.864981, 1.972594], [1.955409, 3.952178, 2.001116], [1.955409, 5.864981, 0.005463], [-0.011296, 3.922681, 3.925313], [-0.013158, 5.864981, 5.867613], [1.955409, 3.935818, 5.867613], [1.955409, 5.864981, 3.93845], [-0.011296, 3.922681, 7.809913], [-0.011722, 5.864981, 9.762632], [1.955409, 3.952178, 9.734111], [1.955409, 5.864981, 7.796776], [-0.040244, 7.777785, 0.005463], [-0.023036, 9.748686, 1.983908], [1.955409, 7.777785, 2.001116], [1.955409, 9.56401, 0.005463], [-0.011296, 7.807281, 3.925313], [-0.011722, 9.76, 5.867613], [1.955409, 7.794145, 5.867613], [1.955409, 9.731479, 3.95481], [-0.011296, 7.807281, 7.809913], [-0.023036, 9.748686, 9.751318], [1.955409, 7.777785, 9.734111], [1.955409, 9.731479, 7.780416], [4.11853, 0.002831, 0.005463], [3.933854, 1.981276, 1.983908], [5.904756, 0.002831, 2.001116], [5.904756, 1.998484, 0.005463], [3.951061, 0.002831, 3.95481], [3.92254, 1.969962, 5.867613], [5.888396, 0.002831, 5.867613], [5.875259, 1.969537, 3.925313], [3.951061, 0.002831, 7.780416], [3.933854, 1.981276, 9.751318], [5.904756, 0.002831, 9.734111], [5.875259, 1.969537, 7.809913], [3.951061, 3.952178, 0.005463], [3.92254, 5.864981, 1.972594], [5.875259, 3.922681, 1.972168], [5.888396, 5.864981, 0.005463], [3.922114, 3.922681, 3.925313], [3.923975, 5.864981, 5.867613], [5.871301, 3.918724, 5.867613], [5.871301, 5.864981, 3.921356], [3.922114, 3.922681, 7.809913], [3.92254, 5.864981, 9.762632], [5.875259, 3.922681, 9.763058], [5.871301, 5.864981, 7.813871], [3.951061, 7.777785, 0.005463], [3.933854, 9.748686, 1.983908], [5.875259, 7.807281, 1.972168], [5.904756, 9.731479, 0.005463], [3.922114, 7.807281, 3.925313], [3.92254, 9.76, 5.867613], [5.871301, 7.811239, 5.867613], [5.875259, 9.760426, 3.925313], [3.922114, 7.807281, 7.809913], [3.933854, 9.748686, 9.751318], [5.875259, 7.807281, 9.763058], [5.875259, 9.760426, 7.809913], [7.817559, 0.002831, 0.005463], [7.817559, 1.969962, 1.972594], [9.730362, 0.002831, 2.001116], [9.730362, 1.998484, 0.005463], [7.817559, 0.002831, 3.93845], [7.817559, 1.971398, 5.867613], [9.746722, 0.002831, 5.867613], [9.759859, 1.969537, 3.925313], [7.817559, 0.002831, 7.796776], [7.817559, 1.969962, 9.762632], [9.730362, 0.002831, 9.734111], [9.759859, 1.969537, 7.809913], [7.817559, 3.935818, 0.005463], [7.817559, 5.864981, 1.97403], [9.759859, 3.922681, 1.972168], [9.746722, 5.864981, 0.005463], [7.817559, 3.918724, 3.921356], [7.817559, 5.864981, 5.867613], [9.763816, 3.918724, 5.867613], [9.763816, 5.864981, 3.921356], [7.817559, 3.918724, 7.813871], [7.817559, 5.864981, 9.761197], [9.759859, 3.922681, 9.763058], [9.763816, 5.864981, 7.813871], [7.817559, 7.794145, 0.005463], [7.817559, 9.76, 1.972594], [9.759859, 7.807281, 1.972168], [9.730362, 9.731479, 0.005463], [7.817559, 7.811239, 3.921356], [7.817559, 9.758565, 5.867613], [9.763816, 7.811239, 5.867613], [9.759859, 9.760426, 3.925313], [7.817559, 7.811239, 7.813871], [7.817559, 9.76, 9.762632], [9.759859, 7.807281, 9.763058], [9.759859, 9.760426, 7.809913], [1.955409, 0.002831, 0.005463]]}, "relaxed_by_dft_angstrom": {"symbols": ["Pd", "Pd", "Pd", "Pd", "Pd", "Pd", "Pd", "Pd", "Pd", "Pd", "Pd", "Pd", "Pd", "Pd", "Pd", "Pd", "Pd", "Pd", "Pd", "Pd", "Pd", "Pd", "Pd", "Pd", "Pd", "Pd", "Pd", "Pd", "Pd", "Pd", "Pd", "Pd", "Pd", "Pd", "Pd", "Pd", "Pd", "Pd", "Pd", "Pd", "Pd", "Pd", "Pd", "Pd", "Pd", "Pd", "Pd", "Pd", "Pd", "Pd", "Pd", "Pd", "Pd", "Pd", "Pd", "Pd", "Pd", "Pd", "Pd", "Pd", "Pd", "Pd", "Pd", "Pd", "Pd", "Pd", "Pd", "Pd", "Pd", "Pd", "Pd", "Pd", "Pd", "Pd", "Pd", "Pd", "Pd", "Pd", "Pd", "Pd", "Pd", "Pd", "Pd", "Pd", "Pd", "Pd", "Pd", "Pd", "Pd", "Pd", "Pd", "Pd", "Pd", "Pd", "Pd", "Pd", "Pd", "Pd", "Pd", "Pd", "Pd", "Pd", "Pd", "Pd", "Pd", "Pd", "Pd", "Pd", "P"], "cell": [[11.7243, 0.0, 0.0], [0.0, 11.7243, 0.0], [0.0, 0.0, 11.7243]], "positions": [[-0.207712, 0.002831, 0.005463], [-0.023036, 1.981276, 1.983908], [1.955409, 0.002831, 2.168584], [1.955409, 2.165952, 0.005463], [-0.040244, 0.002831, 3.95481], [-0.011722, 1.969962, 5.867613], [1.955409, 0.002831, 5.867613], [1.955409, 1.998484, 3.95481], [-0.040244, 0.002831, 7.780416], [-0.023036, 1.981276, 9.751318], [1.955409, 0.002831, 9.566642], [1.955409, 1.998484, 7.780416], [-0.040244, 3.952178, 0.005463], [-0.011722, 5.864981, 1.972594], [1.955409, 3.952178, 2.001116], [1.955409, 5.864981, 0.005463], [-0.011296, 3.922681, 3.925313], [-0.013158, 5.864981, 5.867613], [1.955409, 3.935818, 5.867613], [1.955409, 5.864981, 3.93845], [-0.011296, 3.922681, 7.809913], [-0.011722, 5.864981, 9.762632], [1.955409, 3.952178, 9.734111], [1.955409, 5.864981, 7.796776], [-0.040244, 7.777784, 0.005463], [-0.023036, 9.748686, 1.983908], [1.955409, 7.777784, 2.001116], [1.955409, 9.56401, 0.005463], [-0.011296, 7.807281, 3.925313], [-0.011722, 9.76, 5.867613], [1.955409, 7.794144, 5.867613], [1.955409, 9.731479, 3.95481], [-0.011296, 7.807281, 7.809913], [-0.023036, 9.748686, 9.751318], [1.955409, 7.777784, 9.734111], [1.955409, 9.731479, 7.780416], [4.11853, 0.002831, 0.005463], [3.933854, 1.981276, 1.983908], [5.904756, 0.002831, 2.001116], [5.904756, 1.998484, 0.005463], [3.951061, 0.002831, 3.95481], [3.92254, 1.969962, 5.867613], [5.888396, 0.002831, 5.867613], [5.875259, 1.969536, 3.925313], [3.951061, 0.002831, 7.780416], [3.933854, 1.981276, 9.751318], [5.904756, 0.002831, 9.734111], [5.875259, 1.969536, 7.809913], [3.951061, 3.952178, 0.005463], [3.92254, 5.864981, 1.972594], [5.875259, 3.922681, 1.972168], [5.888396, 5.864981, 0.005463], [3.922114, 3.922681, 3.925313], [3.923975, 5.864981, 5.867613], [5.871301, 3.918724, 5.867613], [5.871301, 5.864981, 3.921356], [3.922114, 3.922681, 7.809913], [3.92254, 5.864981, 9.762632], [5.875259, 3.922681, 9.763058], [5.871301, 5.864981, 7.813871], [3.951061, 7.777784, 0.005463], [3.933854, 9.748686, 1.983908], [5.875259, 7.807281, 1.972168], [5.904756, 9.731479, 0.005463], [3.922114, 7.807281, 3.925313], [3.92254, 9.76, 5.867613], [5.871301, 7.811239, 5.867613], [5.875259, 9.760426, 3.925313], [3.922114, 7.807281, 7.809913], [3.933854, 9.748686, 9.751318], [5.875259, 7.807281, 9.763058], [5.875259, 9.760426, 7.809913], [7.817559, 0.002831, 0.005463], [7.817559, 1.969962, 1.972594], [9.730362, 0.002831, 2.001116], [9.730362, 1.998484, 0.005463], [7.817559, 0.002831, 3.93845], [7.817559, 1.971398, 5.867613], [9.746722, 0.002831, 5.867613], [9.759859, 1.969536, 3.925313], [7.817559, 0.002831, 7.796776], [7.817559, 1.969962, 9.762632], [9.730362, 0.002831, 9.734111], [9.759859, 1.969536, 7.809913], [7.817559, 3.935818, 0.005463], [7.817559, 5.864981, 1.97403], [9.759859, 3.922681, 1.972168], [9.746722, 5.864981, 0.005463], [7.817559, 3.918724, 3.921356], [7.817559, 5.864981, 5.867613], [9.763816, 3.918724, 5.867613], [9.763816, 5.864981, 3.921356], [7.817559, 3.918724, 7.813871], [7.817559, 5.864981, 9.761197], [9.759859, 3.922681, 9.763058], [9.763816, 5.864981, 7.813871], [7.817559, 7.794144, 0.005463], [7.817559, 9.76, 1.972594], [9.759859, 7.807281, 1.972168], [9.730362, 9.731479, 0.005463], [7.817559, 7.811239, 3.921356], [7.817559, 9.758565, 5.867613], [9.763816, 7.811239, 5.867613], [9.759859, 9.760426, 3.925313], [7.817559, 7.811239, 7.813871], [7.817559, 9.76, 9.762632], [9.759859, 7.807281, 9.763058], [9.759859, 9.760426, 7.809913], [1.955409, 0.002831, 0.005463]]}}, {"cell": "grain with one P", "site": "in place of one Pd, 8 neighbours at 2.35–2.81 Å and the next at 3.23", "energy_from_the_grain_eV": 0.471, "k_mesh": [3, 3, 3], "energy_eV": -748233.6395638478, "stress_GPa": [[0.0203, 0.0026, -0.0395], [0.0026, 0.0203, 0.0395], [-0.0395, 0.0395, -0.3688]], "total_site_moment_bohr_magnetons": 0.0, "start_made_by": "relaxation in the learned potential PET-OMat", "start_angstrom": {"symbols": ["P", "Pd", "Pd", "Pd", "Pd", "Pd", "Pd", "Pd", "Pd", "Pd", "Pd", "Pd", "Pd", "Pd", "Pd", "Pd", "Pd", "Pd", "Pd", "Pd", "Pd", "Pd", "Pd", "Pd", "Pd", "Pd", "Pd", "Pd", "Pd", "Pd", "Pd", "Pd", "Pd", "Pd", "Pd", "Pd", "Pd", "Pd", "Pd", "Pd", "Pd", "Pd", "Pd", "Pd", "Pd", "Pd", "Pd", "Pd", "Pd", "Pd", "Pd", "Pd", "Pd", "Pd", "Pd", "Pd", "Pd", "Pd", "Pd", "Pd", "Pd", "Pd", "Pd", "Pd", "Pd", "Pd", "Pd", "Pd", "Pd", "Pd", "Pd", "Pd", "Pd", "Pd", "Pd", "Pd", "Pd", "Pd", "Pd", "Pd", "Pd", "Pd", "Pd", "Pd", "Pd", "Pd", "Pd", "Pd", "Pd", "Pd", "Pd", "Pd", "Pd", "Pd", "Pd", "Pd", "Pd", "Pd", "Pd", "Pd", "Pd", "Pd", "Pd", "Pd", "Pd", "Pd", "Pd", "Pd"], "cell": [[11.7243, 0.0, 0.0], [0.0, 11.7243, 0.0], [0.0, 0.0, 11.7243]], "positions": [[-0.048391, 0.052035, -0.618645], [0.004793, 1.929598, 2.007915], [1.929325, -0.001337, 1.995099], [1.860516, 1.871072, 0.031699], [0.004651, -0.001007, 3.964939], [0.003285, 1.976577, 5.869647], [1.977108, 0.000377, 5.870845], [1.962511, 1.961059, 3.932989], [0.002343, 0.0013, 7.764715], [0.001342, 1.964322, 9.733941], [1.938109, 0.002791, 9.770151], [1.969189, 1.968575, 7.804883], [0.000216, 3.906829, 0.019195], [0.00036, 5.864275, 1.967822], [1.944735, 3.894467, 1.957123], [1.949643, 5.864283, 0.013253], [0.001991, 3.922213, 3.921919], [0.001992, 5.870067, 5.85861], [1.967054, 3.926867, 5.869572], [1.965208, 5.86536, 3.907398], [0.001345, 3.928476, 7.81473], [-0.000125, 5.865466, 9.78549], [1.948952, 3.901683, 9.792044], [1.959191, 5.867466, 7.836388], [0.000405, 7.823791, 0.021112], [0.004981, 9.798618, 1.995099], [1.947709, 7.830933, 1.958024], [1.886493, 9.841451, 0.035215], [0.002145, 7.809714, 3.919289], [0.003267, 9.750836, 5.870845], [1.966954, 7.80614, 5.871985], [1.962649, 9.765295, 3.930527], [0.001403, 7.812556, 7.826577], [0.000852, 9.789835, 9.770151], [1.947806, 7.830676, 9.795938], [1.965369, 9.762575, 7.813776], [3.904152, 0.003239, 0.021112], [3.891352, 1.946408, 1.956094], [5.863669, 0.003284, 1.967822], [5.863642, 1.950085, 0.012901], [3.91823, 0.001499, 3.919289], [3.922721, 1.9672, 5.870102], [5.857877, 0.001652, 5.85861], [5.862286, 1.965183, 3.90662], [3.915388, 0.002241, 7.826577], [3.893325, 1.948972, 9.795408], [5.862478, 0.003769, 9.78549], [5.860428, 1.960437, 7.835236], [3.882912, 3.883283, 0.012683], [3.905707, 5.86152, 1.946357], [5.866322, 3.901384, 1.944891], [5.867097, 5.860847, 0.013201], [3.913121, 3.913646, 3.903691], [3.91869, 5.865236, 5.873643], [5.862784, 3.919744, 5.872392], [5.864941, 5.863002, 3.89819], [3.913526, 3.915152, 7.84225], [3.907139, 5.863198, 9.801758], [5.864884, 3.904552, 9.802369], [5.864057, 5.863886, 7.847147], [3.890162, 7.837781, 0.01312], [3.897011, 9.780235, 1.958024], [5.866424, 7.822237, 1.946357], [5.863661, 9.778301, 0.013253], [3.91428, 7.813664, 3.904603], [3.921803, 9.76099, 5.871985], [5.862708, 7.809254, 5.873643], [5.862584, 9.762736, 3.907398], [3.91308, 7.814863, 7.844289], [3.897268, 9.780138, 9.795938], [5.864746, 7.820805, 9.801758], [5.860478, 9.768753, 7.836388], [7.821115, 0.003428, 0.019195], [7.838734, 1.943624, 1.955808], [9.798346, -0.001149, 2.007915], [9.882542, 1.845402, 0.028181], [7.805731, 0.001653, 3.921919], [7.800359, 1.967321, 5.867717], [9.751367, 0.000359, 5.869647], [9.767195, 1.960749, 3.935303], [7.799468, 0.002299, 7.81473], [7.829953, 1.949964, 9.791533], [9.763622, 0.002302, 9.733941], [9.756224, 1.97172, 7.796828], [7.851495, 3.876448, 0.01249], [7.82656, 5.861622, 1.944891], [9.78432, 3.88921, 1.955808], [9.777859, 5.864301, 0.012901], [7.815355, 3.912589, 3.902885], [7.8082, 5.865159, 5.872392], [9.760623, 3.927585, 5.867717], [9.762761, 5.865658, 3.90662], [7.81275, 3.915194, 7.84024], [7.823392, 5.86306, 9.802369], [9.77798, 3.897991, 9.791533], [9.767507, 5.867515, 7.835236], [7.844661, 7.845032, 0.012683], [7.833477, 9.783209, 1.957123], [9.781536, 7.836592, 1.956094], [9.856872, 9.867428, 0.031699], [7.814298, 7.814823, 3.903691], [7.801077, 9.76089, 5.869572], [9.760744, 7.805223, 5.870102], [9.766885, 9.765433, 3.932989], [7.812792, 7.814418, 7.84225], [7.826261, 9.778992, 9.792044], [9.778972, 7.834619, 9.795408], [9.759369, 9.758755, 7.804883]]}, "relaxed_by_dft_angstrom": {"symbols": ["P", "Pd", "Pd", "Pd", "Pd", "Pd", "Pd", "Pd", "Pd", "Pd", "Pd", "Pd", "Pd", "Pd", "Pd", "Pd", "Pd", "Pd", "Pd", "Pd", "Pd", "Pd", "Pd", "Pd", "Pd", "Pd", "Pd", "Pd", "Pd", "Pd", "Pd", "Pd", "Pd", "Pd", "Pd", "Pd", "Pd", "Pd", "Pd", "Pd", "Pd", "Pd", "Pd", "Pd", "Pd", "Pd", "Pd", "Pd", "Pd", "Pd", "Pd", "Pd", "Pd", "Pd", "Pd", "Pd", "Pd", "Pd", "Pd", "Pd", "Pd", "Pd", "Pd", "Pd", "Pd", "Pd", "Pd", "Pd", "Pd", "Pd", "Pd", "Pd", "Pd", "Pd", "Pd", "Pd", "Pd", "Pd", "Pd", "Pd", "Pd", "Pd", "Pd", "Pd", "Pd", "Pd", "Pd", "Pd", "Pd", "Pd", "Pd", "Pd", "Pd", "Pd", "Pd", "Pd", "Pd", "Pd", "Pd", "Pd", "Pd", "Pd", "Pd", "Pd", "Pd", "Pd", "Pd", "Pd"], "cell": [[11.7243, 0.0, 0.0], [0.0, 11.7243, 0.0], [0.0, 0.0, 11.7243]], "positions": [[-0.048391, 0.052035, -0.618645], [0.004793, 1.929598, 2.007915], [1.929325, -0.001337, 1.995099], [1.860516, 1.871072, 0.031699], [0.004651, -0.001007, 3.964939], [0.003285, 1.976577, 5.869647], [1.977108, 0.000377, 5.870845], [1.962511, 1.961059, 3.932989], [0.002343, 0.0013, 7.764715], [0.001342, 1.964322, 9.733941], [1.938109, 0.002791, 9.770151], [1.969189, 1.968575, 7.804883], [0.000216, 3.906829, 0.019195], [0.00036, 5.864275, 1.967822], [1.944735, 3.894467, 1.957123], [1.949643, 5.864283, 0.013253], [0.001991, 3.922213, 3.921919], [0.001992, 5.870067, 5.85861], [1.967054, 3.926867, 5.869572], [1.965208, 5.86536, 3.907398], [0.001345, 3.928476, 7.81473], [-0.000125, 5.865466, 9.78549], [1.948952, 3.901683, 9.792044], [1.959191, 5.867466, 7.836388], [0.000405, 7.823791, 0.021112], [0.004981, 9.798618, 1.995099], [1.947709, 7.830933, 1.958024], [1.886493, 9.841451, 0.035215], [0.002145, 7.809714, 3.919289], [0.003267, 9.750836, 5.870845], [1.966954, 7.80614, 5.871985], [1.962649, 9.765295, 3.930527], [0.001403, 7.812556, 7.826577], [0.000852, 9.789835, 9.770151], [1.947806, 7.830676, 9.795938], [1.965369, 9.762575, 7.813776], [3.904152, 0.003239, 0.021112], [3.891352, 1.946408, 1.956094], [5.863669, 0.003284, 1.967822], [5.863642, 1.950085, 0.012901], [3.91823, 0.001499, 3.919289], [3.922721, 1.9672, 5.870102], [5.857877, 0.001652, 5.85861], [5.862286, 1.965183, 3.90662], [3.915388, 0.002241, 7.826577], [3.893325, 1.948972, 9.795408], [5.862478, 0.003769, 9.78549], [5.860428, 1.960437, 7.835236], [3.882912, 3.883283, 0.012683], [3.905707, 5.86152, 1.946357], [5.866322, 3.901384, 1.944891], [5.867097, 5.860847, 0.013201], [3.913121, 3.913646, 3.903691], [3.91869, 5.865236, 5.873643], [5.862784, 3.919744, 5.872392], [5.864941, 5.863002, 3.89819], [3.913526, 3.915152, 7.84225], [3.907139, 5.863198, 9.801758], [5.864884, 3.904552, 9.802369], [5.864057, 5.863886, 7.847147], [3.890162, 7.837781, 0.01312], [3.897011, 9.780235, 1.958024], [5.866424, 7.822237, 1.946357], [5.863661, 9.778301, 0.013253], [3.91428, 7.813664, 3.904603], [3.921803, 9.76099, 5.871985], [5.862708, 7.809254, 5.873643], [5.862584, 9.762736, 3.907398], [3.91308, 7.814863, 7.844289], [3.897268, 9.780138, 9.795938], [5.864746, 7.820805, 9.801758], [5.860478, 9.768753, 7.836388], [7.821115, 0.003428, 0.019195], [7.838734, 1.943624, 1.955808], [9.798346, -0.001149, 2.007915], [9.882542, 1.845402, 0.028181], [7.805731, 0.001653, 3.921919], [7.800359, 1.967321, 5.867717], [9.751367, 0.000359, 5.869647], [9.767195, 1.960749, 3.935303], [7.799468, 0.002299, 7.81473], [7.829953, 1.949964, 9.791533], [9.763622, 0.002302, 9.733941], [9.756224, 1.97172, 7.796828], [7.851495, 3.876448, 0.01249], [7.82656, 5.861622, 1.944891], [9.78432, 3.88921, 1.955808], [9.777859, 5.864301, 0.012901], [7.815355, 3.912589, 3.902885], [7.8082, 5.865159, 5.872392], [9.760623, 3.927585, 5.867717], [9.762761, 5.865658, 3.90662], [7.81275, 3.915194, 7.84024], [7.823392, 5.86306, 9.802369], [9.77798, 3.897991, 9.791533], [9.767507, 5.867515, 7.835236], [7.844661, 7.845032, 0.012683], [7.833477, 9.783209, 1.957123], [9.781536, 7.836592, 1.956094], [9.856872, 9.867428, 0.031699], [7.814298, 7.814823, 3.903691], [7.801077, 9.76089, 5.869572], [9.760744, 7.805223, 5.870102], [9.766885, 9.765433, 3.932989], [7.812792, 7.814418, 7.84225], [7.826261, 9.778992, 9.792044], [9.778972, 7.834619, 9.795408], [9.759369, 9.758755, 7.804883]]}}, {"cell": "clean Σ5(210) tilt boundary", "k_mesh": [4, 4, 2], "energy_eV": -614736.0621304845, "stress_GPa": [[2.4553, -0.009, 0.0613], [-0.009, 2.2455, 0.0176], [0.0613, 0.0176, -0.5007]], "total_site_moment_bohr_magnetons": 0.0, "start_made_by": "relaxation in the learned potential PET-OMat", "start_angstrom": {"symbols": ["Pd", "Pd", "Pd", "Pd", "Pd", "Pd", "Pd", "Pd", "Pd", "Pd", "Pd", "Pd", "Pd", "Pd", "Pd", "Pd", "Pd", "Pd", "Pd", "Pd", "Pd", "Pd", "Pd", "Pd", "Pd", "Pd", "Pd", "Pd", "Pd", "Pd", "Pd", "Pd", "Pd", "Pd", "Pd", "Pd", "Pd", "Pd", "Pd", "Pd", "Pd", "Pd", "Pd", "Pd", "Pd", "Pd", "Pd", "Pd", "Pd", "Pd", "Pd", "Pd", "Pd", "Pd", "Pd", "Pd", "Pd", "Pd", "Pd", "Pd", "Pd", "Pd", "Pd", "Pd", "Pd", "Pd", "Pd", "Pd", "Pd", "Pd", "Pd", "Pd", "Pd", "Pd", "Pd", "Pd", "Pd", "Pd", "Pd", "Pd", "Pd", "Pd", "Pd", "Pd", "Pd", "Pd", "Pd", "Pd"], "cell": [[7.8162, 0.0, 0.0], [0.0, 8.738777, 0.0], [-1.921483, 1.092347, 19.982565]], "positions": [[0.003328, 1.117722, 15.437052], [1.962753, 2.862383, 16.657819], [0.008077, 4.580934, 17.268816], [0.009167, 1.916829, 18.228467], [1.964155, 3.718393, 19.146506], [5.872721, 1.090583, 19.993841], [1.932519, 1.739813, 0.858611], [3.887507, 3.541377, 1.77665], [3.888597, 0.877273, 2.736301], [1.933921, 2.595823, 3.347298], [1.939297, 8.709873, 4.568064], [1.952086, 2.765202, 14.203869], [3.906492, 4.481781, 13.620165], [-0.002989, 1.815455, 12.638717], [1.949822, 3.610019, 11.7161], [1.949211, 0.979267, 10.899016], [-0.005713, 2.729103, 10.002558], [1.947464, 4.47894, 9.1061], [1.946852, 1.848188, 8.289016], [3.899663, 3.642751, 7.3664], [-0.009818, 0.976425, 6.384951], [1.944588, 2.693004, 5.801248], [1.957378, 5.48711, 15.437052], [3.916803, 7.231772, 16.657819], [1.962127, 8.950322, 17.268816], [1.963217, 6.286218, 18.228467], [3.918205, 8.087782, 19.146506], [0.010571, 5.459971, 19.993841], [3.886569, 6.109202, 0.858611], [5.841557, 7.910766, 1.77665], [5.842647, 5.246661, 2.736301], [3.887971, 6.965212, 3.347298], [3.893347, 4.340485, 4.568064], [3.906136, 7.134591, 14.203869], [5.860542, 8.85117, 13.620165], [1.951061, 6.184844, 12.638717], [3.903872, 7.979407, 11.7161], [3.903261, 5.348656, 10.899016], [1.948337, 7.098492, 10.002558], [3.901514, 8.848328, 9.1061], [3.900902, 6.217576, 8.289016], [5.853713, 8.01214, 7.3664], [1.944232, 5.345814, 6.384951], [3.898638, 7.062393, 5.801248], [3.911428, 1.117722, 15.437052], [5.870853, 2.862383, 16.657819], [3.916177, 4.580934, 17.268816], [3.917267, 1.916829, 18.228467], [5.872255, 3.718393, 19.146506], [1.964621, 1.090583, 19.993841], [5.840619, 1.739813, 0.858611], [-0.020593, 3.541377, 1.77665], [-0.019503, 0.877273, 2.736301], [5.842021, 2.595823, 3.347298], [5.847397, 8.709873, 4.568064], [5.860186, 2.765202, 14.203869], [-0.001608, 4.481781, 13.620165], [3.905111, 1.815455, 12.638717], [5.857922, 3.610019, 11.7161], [5.857311, 0.979267, 10.899016], [3.902387, 2.729103, 10.002558], [5.855564, 4.47894, 9.1061], [5.854952, 1.848188, 8.289016], [-0.008437, 3.642751, 7.3664], [3.898282, 0.976425, 6.384951], [5.852688, 2.693004, 5.801248], [5.865478, 5.48711, 15.437052], [0.008703, 7.231772, 16.657819], [5.870227, 8.950322, 17.268816], [5.871317, 6.286218, 18.228467], [0.010105, 8.087782, 19.146506], [3.918671, 5.459971, 19.993841], [-0.021531, 6.109202, 0.858611], [1.933457, 7.910766, 1.77665], [1.934547, 5.246661, 2.736301], [-0.020129, 6.965212, 3.347298], [-0.014753, 4.340485, 4.568064], [-0.001964, 7.134591, 14.203869], [1.952442, 8.85117, 13.620165], [5.859161, 6.184844, 12.638717], [-0.004228, 7.979407, 11.7161], [-0.004839, 5.348656, 10.899016], [5.856437, 7.098492, 10.002558], [-0.006586, 8.848328, 9.1061], [-0.007198, 6.217576, 8.289016], [1.945613, 8.01214, 7.3664], [5.852332, 5.345814, 6.384951], [-0.009462, 7.062393, 5.801248]]}, "relaxed_by_dft_angstrom": {"symbols": ["Pd", "Pd", "Pd", "Pd", "Pd", "Pd", "Pd", "Pd", "Pd", "Pd", "Pd", "Pd", "Pd", "Pd", "Pd", "Pd", "Pd", "Pd", "Pd", "Pd", "Pd", "Pd", "Pd", "Pd", "Pd", "Pd", "Pd", "Pd", "Pd", "Pd", "Pd", "Pd", "Pd", "Pd", "Pd", "Pd", "Pd", "Pd", "Pd", "Pd", "Pd", "Pd", "Pd", "Pd", "Pd", "Pd", "Pd", "Pd", "Pd", "Pd", "Pd", "Pd", "Pd", "Pd", "Pd", "Pd", "Pd", "Pd", "Pd", "Pd", "Pd", "Pd", "Pd", "Pd", "Pd", "Pd", "Pd", "Pd", "Pd", "Pd", "Pd", "Pd", "Pd", "Pd", "Pd", "Pd", "Pd", "Pd", "Pd", "Pd", "Pd", "Pd", "Pd", "Pd", "Pd", "Pd", "Pd", "Pd"], "cell": [[7.8162, 0.0, 0.0], [0.0, 8.738777, 0.0], [-1.921483, 1.092347, 19.982565]], "positions": [[0.003328, 1.117722, 15.437052], [1.962753, 2.862383, 16.657819], [0.008077, 4.580934, 17.268816], [0.009167, 1.916829, 18.228467], [1.964155, 3.718393, 19.146506], [5.872721, 1.090583, 19.993841], [1.932519, 1.739813, 0.858611], [3.887507, 3.541377, 1.77665], [3.888597, 0.877273, 2.736301], [1.933921, 2.595823, 3.347298], [1.939297, 8.709873, 4.568064], [1.952086, 2.765202, 14.203869], [3.906492, 4.481781, 13.620165], [-0.002989, 1.815455, 12.638717], [1.949822, 3.610019, 11.7161], [1.949211, 0.979267, 10.899016], [-0.005713, 2.729103, 10.002558], [1.947464, 4.47894, 9.1061], [1.946852, 1.848188, 8.289016], [3.899663, 3.642751, 7.3664], [-0.009818, 0.976425, 6.384951], [1.944588, 2.693004, 5.801248], [1.957378, 5.48711, 15.437052], [3.916803, 7.231772, 16.657819], [1.962127, 8.950322, 17.268816], [1.963217, 6.286218, 18.228467], [3.918205, 8.087782, 19.146506], [0.010571, 5.459971, 19.993841], [3.886569, 6.109202, 0.858611], [5.841557, 7.910766, 1.77665], [5.842647, 5.246661, 2.736301], [3.887971, 6.965212, 3.347298], [3.893347, 4.340485, 4.568064], [3.906136, 7.134591, 14.203869], [5.860542, 8.85117, 13.620165], [1.951061, 6.184844, 12.638717], [3.903872, 7.979407, 11.7161], [3.903261, 5.348656, 10.899016], [1.948337, 7.098492, 10.002558], [3.901514, 8.848328, 9.1061], [3.900902, 6.217576, 8.289016], [5.853713, 8.01214, 7.3664], [1.944232, 5.345814, 6.384951], [3.898638, 7.062393, 5.801248], [3.911428, 1.117722, 15.437052], [5.870853, 2.862383, 16.657819], [3.916177, 4.580934, 17.268816], [3.917267, 1.916829, 18.228467], [5.872255, 3.718393, 19.146506], [1.964621, 1.090583, 19.993841], [5.840619, 1.739813, 0.858611], [-0.020593, 3.541377, 1.77665], [-0.019503, 0.877273, 2.736301], [5.842021, 2.595823, 3.347298], [5.847397, 8.709873, 4.568064], [5.860186, 2.765202, 14.203869], [-0.001608, 4.481781, 13.620165], [3.905111, 1.815455, 12.638717], [5.857922, 3.610019, 11.7161], [5.857311, 0.979267, 10.899016], [3.902387, 2.729103, 10.002558], [5.855564, 4.47894, 9.1061], [5.854952, 1.848188, 8.289016], [-0.008437, 3.642751, 7.3664], [3.898282, 0.976425, 6.384951], [5.852688, 2.693004, 5.801248], [5.865478, 5.48711, 15.437052], [0.008703, 7.231772, 16.657819], [5.870227, 8.950322, 17.268816], [5.871317, 6.286218, 18.228467], [0.010105, 8.087782, 19.146506], [3.918671, 5.459971, 19.993841], [-0.021531, 6.109202, 0.858611], [1.933457, 7.910766, 1.77665], [1.934547, 5.246661, 2.736301], [-0.020129, 6.965212, 3.347298], [-0.014753, 4.340485, 4.568064], [-0.001964, 7.134591, 14.203869], [1.952442, 8.85117, 13.620165], [5.859161, 6.184844, 12.638717], [-0.004228, 7.979407, 11.7161], [-0.004839, 5.348656, 10.899016], [5.856437, 7.098492, 10.002558], [-0.006586, 8.848328, 9.1061], [-0.007198, 6.217576, 8.289016], [1.945613, 8.01214, 7.3664], [5.852332, 5.345814, 6.384951], [-0.009462, 7.062393, 5.801248]]}}, {"cell": "Σ5(210) tilt boundary with one P", "site": "in place of one Pd, 0.4 Å from site 1, 9 neighbours at 2.31–2.70 Å and the next at 3.49", "energy_from_the_grain_eV": -1.8, "k_mesh": [4, 4, 2], "energy_eV": -608512.710531293, "stress_GPa": [[2.7977, 0.0078, 0.0563], [0.0078, 2.9523, -0.2109], [0.0563, -0.2109, 1.0558]], "total_site_moment_bohr_magnetons": 0.0, "start_made_by": "relaxation in the learned potential PET-OMat", "start_angstrom": {"symbols": ["Pd", "Pd", "Pd", "Pd", "Pd", "Pd", "Pd", "Pd", "Pd", "Pd", "Pd", "Pd", "Pd", "Pd", "Pd", "Pd", "Pd", "Pd", "Pd", "Pd", "Pd", "Pd", "Pd", "Pd", "Pd", "Pd", "Pd", "Pd", "Pd", "Pd", "Pd", "Pd", "Pd", "Pd", "Pd", "Pd", "Pd", "Pd", "Pd", "Pd", "Pd", "Pd", "Pd", "P", "Pd", "Pd", "Pd", "Pd", "Pd", "Pd", "Pd", "Pd", "Pd", "Pd", "Pd", "Pd", "Pd", "Pd", "Pd", "Pd", "Pd", "Pd", "Pd", "Pd", "Pd", "Pd", "Pd", "Pd", "Pd", "Pd", "Pd", "Pd", "Pd", "Pd", "Pd", "Pd", "Pd", "Pd", "Pd", "Pd", "Pd", "Pd", "Pd", "Pd", "Pd", "Pd", "Pd", "Pd"], "cell": [[7.8162, 0.0, 0.0], [0.0, 8.738777, 0.0], [-1.921483, 1.092347, 19.982565]], "positions": [[0.002259, 1.132634, 15.436387], [1.962064, 2.709478, 16.663777], [0.008635, 4.423232, 17.290738], [0.011375, 1.733199, 18.244821], [1.965463, 3.529242, 19.163581], [5.874884, 0.876994, 20.016121], [1.935067, 1.518961, 0.884166], [3.889031, 3.274366, 1.781485], [3.889726, 0.646, 2.778776], [1.896965, 2.312836, 3.415601], [1.897694, 8.521176, 4.588398], [1.950442, 2.940229, 14.207495], [3.906064, 4.660423, 13.606073], [-0.004033, 2.004425, 12.630143], [1.954281, 3.798251, 11.700171], [1.948722, 1.170652, 10.896292], [-0.006264, 2.934035, 9.969573], [1.972272, 4.676212, 9.039801], [1.927077, 2.001515, 8.27561], [3.898429, 3.74848, 7.322307], [-0.011339, 1.038911, 6.321126], [1.843723, 2.898651, 5.847039], [1.958074, 5.498446, 15.462882], [3.9168, 7.073802, 16.704731], [1.963209, 8.788391, 17.267887], [1.962809, 6.121056, 18.291867], [3.90367, 7.901463, 19.211579], [0.017325, 5.273464, 20.049404], [3.888337, 5.914499, 1.014805], [5.790449, 7.672289, 1.860705], [5.813762, 5.023015, 2.800732], [3.887824, 6.747047, 3.764513], [3.892058, 3.903434, 4.448438], [3.905344, 7.302126, 14.246932], [5.861242, 9.025788, 13.605214], [1.957101, 6.363106, 12.652459], [3.903476, 8.159083, 11.74066], [3.903309, 5.5368, 10.862911], [1.981425, 7.288348, 10.004075], [3.900425, 9.052596, 9.103568], [3.899875, 6.387666, 8.159519], [5.795632, 8.147963, 7.326653], [2.327041, 5.681773, 5.899632], [3.896317, 7.492519, 5.963606], [3.91368, 1.134839, 15.437395], [5.871178, 2.711003, 16.671794], [3.916844, 4.421652, 17.291782], [3.916337, 1.733459, 18.24539], [5.873884, 3.531324, 19.179056], [1.966054, 0.892057, 20.023922], [5.84161, 1.519131, 0.884384], [-0.019507, 3.32352, 1.82022], [-0.018691, 0.633582, 2.698646], [5.882346, 2.311634, 3.41647], [5.885193, 8.51765, 4.589806], [5.859418, 2.939099, 14.212686], [-0.002552, 4.660545, 13.604997], [3.905043, 2.005611, 12.635273], [5.852809, 3.797509, 11.702361], [5.857476, 1.1701, 10.896251], [3.902148, 2.919234, 9.977434], [5.829517, 4.67629, 9.040436], [5.873237, 2.001698, 8.276251], [-0.009659, 3.977446, 7.341668], [3.89463, 1.098819, 6.118135], [5.946806, 2.899291, 5.847547], [5.86626, 5.498934, 15.461041], [0.008311, 7.076736, 16.696635], [5.870513, 8.788068, 17.277364], [5.87343, 6.120578, 18.287188], [0.027894, 7.900763, 19.208935], [3.915315, 5.273822, 20.048946], [-0.01989, 5.912459, 0.933972], [1.98703, 7.672107, 1.859053], [1.96614, 5.022456, 2.799815], [-0.017168, 6.782809, 3.422689], [-0.014695, 4.327982, 4.558893], [-0.002636, 7.300609, 14.233969], [1.951313, 9.026308, 13.606743], [5.852375, 6.363795, 12.652159], [-0.003743, 8.153688, 11.720955], [-0.005544, 5.53086, 10.901647], [5.82326, 7.288626, 10.00347], [-0.006746, 9.026307, 9.093435], [-0.006241, 6.427231, 8.374278], [2.000735, 8.146613, 7.325983], [5.462459, 5.684926, 5.890117], [-0.011903, 6.987132, 5.908042]]}, "relaxed_by_dft_angstrom": {"symbols": ["Pd", "Pd", "Pd", "Pd", "Pd", "Pd", "Pd", "Pd", "Pd", "Pd", "Pd", "Pd", "Pd", "Pd", "Pd", "Pd", "Pd", "Pd", "Pd", "Pd", "Pd", "Pd", "Pd", "Pd", "Pd", "Pd", "Pd", "Pd", "Pd", "Pd", "Pd", "Pd", "Pd", "Pd", "Pd", "Pd", "Pd", "Pd", "Pd", "Pd", "Pd", "Pd", "Pd", "P", "Pd", "Pd", "Pd", "Pd", "Pd", "Pd", "Pd", "Pd", "Pd", "Pd", "Pd", "Pd", "Pd", "Pd", "Pd", "Pd", "Pd", "Pd", "Pd", "Pd", "Pd", "Pd", "Pd", "Pd", "Pd", "Pd", "Pd", "Pd", "Pd", "Pd", "Pd", "Pd", "Pd", "Pd", "Pd", "Pd", "Pd", "Pd", "Pd", "Pd", "Pd", "Pd", "Pd", "Pd"], "cell": [[7.8162, 0.0, 0.0], [0.0, 8.738777, 0.0], [-1.921483, 1.092347, 19.982565]], "positions": [[0.000846, 1.139102, 15.433502], [1.962181, 2.697942, 16.663754], [0.007654, 4.41202, 17.280375], [0.01403, 1.721918, 18.241417], [1.964739, 3.525336, 19.160649], [5.874007, 0.868787, 20.005965], [1.935182, 1.518594, 0.874246], [3.88919, 3.278858, 1.785399], [3.88924, 0.653929, 2.771652], [1.89215, 2.321742, 3.40301], [1.879983, 8.546543, 4.575038], [1.948166, 2.9561, 14.203948], [3.90647, 4.668693, 13.616722], [-0.004932, 2.006867, 12.632382], [1.953974, 3.80497, 11.694254], [1.952745, 1.169695, 10.909771], [-0.006731, 2.938573, 9.975162], [1.967313, 4.685271, 9.026542], [1.927728, 2.00467, 8.291214], [3.899161, 3.737572, 7.330237], [-0.011674, 1.046553, 6.329118], [1.855472, 2.876314, 5.845771], [1.954235, 5.503973, 15.459146], [3.917142, 7.058153, 16.708834], [1.96352, 8.774732, 17.253119], [1.961851, 6.11079, 18.293633], [3.897378, 7.893286, 19.212601], [0.020002, 5.269785, 20.051678], [3.888242, 5.914636, 1.024929], [5.785273, 7.675326, 1.85855], [5.815672, 5.03589, 2.815997], [3.889183, 6.766805, 3.799462], [3.893031, 3.903953, 4.444412], [3.90455, 7.312379, 14.246628], [5.859612, 9.033225, 13.619528], [1.959697, 6.370393, 12.650967], [3.902832, 8.164334, 11.740228], [3.902769, 5.537381, 10.862705], [1.980778, 7.293103, 9.99915], [3.901153, 9.057181, 9.102287], [3.900539, 6.393805, 8.16163], [5.807922, 8.148924, 7.32219], [2.309721, 5.659851, 5.915914], [3.898682, 7.456171, 6.003648], [3.913337, 1.141726, 15.435314], [5.871111, 2.696059, 16.67336], [3.917604, 4.410259, 17.280072], [3.912924, 1.72286, 18.242528], [5.8733, 3.523417, 19.176181], [1.964944, 0.887754, 20.019109], [5.839923, 1.518197, 0.8745], [-0.01981, 3.335974, 1.813115], [-0.018829, 0.639768, 2.671288], [5.886448, 2.318988, 3.403556], [5.903711, 8.54074, 4.576657], [5.861068, 2.953353, 14.210051], [-0.003425, 4.669645, 13.604568], [3.904992, 2.014206, 12.642125], [5.851925, 3.804426, 11.696446], [5.852587, 1.168977, 10.90897], [3.902344, 2.924161, 9.977528], [5.834454, 4.685788, 9.026742], [5.874201, 2.005192, 8.290271], [-0.009693, 3.962856, 7.332498], [3.897604, 1.068356, 6.128466], [5.93868, 2.878172, 5.844492], [5.868493, 5.501604, 15.459991], [0.008427, 7.063388, 16.698752], [5.869654, 8.77312, 17.270774], [5.87377, 6.109836, 18.293503], [0.032491, 7.89255, 19.20963], [3.911335, 5.26973, 20.050266], [-0.020365, 5.916388, 0.931695], [1.992148, 7.675436, 1.857666], [1.965621, 5.036612, 2.81512], [-0.017967, 6.786203, 3.411045], [-0.012587, 4.313806, 4.559307], [-0.003, 7.310555, 14.229789], [1.952012, 9.035047, 13.621607], [5.848829, 6.370919, 12.651071], [-0.004556, 8.153661, 11.7216], [-0.005735, 5.535239, 10.897223], [5.82309, 7.292844, 9.999125], [-0.006505, 9.032508, 9.106705], [-0.006603, 6.429256, 8.366855], [1.991045, 8.149374, 7.320024], [5.483182, 5.661513, 5.907832], [-0.010545, 6.998286, 5.894704]]}}, {"cell": "Σ5(210) tilt boundary with one P", "site": "in place of one Pd, 0.5 Å from site 2, 9 neighbours at 2.28–2.82 Å and the next at 3.46", "energy_from_the_grain_eV": -1.714, "k_mesh": [4, 4, 2], "energy_eV": -608512.629939975, "stress_GPa": [[2.7203, -0.0109, 0.0598], [-0.0109, 2.8597, 0.4115], [0.0598, 0.4115, 0.9746]], "total_site_moment_bohr_magnetons": 0.0, "start_made_by": "relaxation in the learned potential PET-OMat", "start_angstrom": {"symbols": ["Pd", "Pd", "Pd", "Pd", "Pd", "Pd", "Pd", "Pd", "Pd", "Pd", "Pd", "Pd", "Pd", "Pd", "Pd", "Pd", "Pd", "Pd", "Pd", "Pd", "Pd", "Pd", "Pd", "Pd", "Pd", "Pd", "Pd", "Pd", "Pd", "Pd", "Pd", "Pd", "Pd", "Pd", "Pd", "Pd", "Pd", "Pd", "Pd", "Pd", "Pd", "Pd", "Pd", "Pd", "Pd", "Pd", "Pd", "Pd", "Pd", "Pd", "Pd", "Pd", "Pd", "Pd", "Pd", "Pd", "Pd", "Pd", "Pd", "Pd", "Pd", "Pd", "Pd", "Pd", "Pd", "Pd", "Pd", "P", "Pd", "Pd", "Pd", "Pd", "Pd", "Pd", "Pd", "Pd", "Pd", "Pd", "Pd", "Pd", "Pd", "Pd", "Pd", "Pd", "Pd", "Pd", "Pd", "Pd"], "cell": [[7.8162, 0.0, 0.0], [0.0, 8.738777, 0.0], [-1.921483, 1.092347, 19.982565]], "positions": [[0.002502, 1.534356, 15.313496], [2.04957, 2.600138, 16.701719], [0.003929, 4.403161, 17.034728], [0.0084, 1.747384, 18.190053], [1.977263, 3.511389, 19.139722], [5.892355, 0.850435, 19.929126], [1.932129, 1.510833, 0.848994], [3.88376, 3.310302, 1.779939], [3.885593, 0.659875, 2.704765], [1.933586, 2.386524, 3.365676], [1.940295, 8.640339, 4.566948], [1.999334, 3.06649, 14.251208], [3.906802, 4.748947, 13.557965], [-0.002337, 2.100537, 12.637255], [1.950909, 3.842319, 11.7297], [1.942821, 1.16991, 10.949028], [-0.004426, 2.92278, 10.012008], [1.948106, 4.65748, 9.107712], [1.949089, 1.99747, 8.317176], [3.900683, 3.786714, 7.373691], [-0.006167, 1.094, 6.394592], [1.944205, 2.799913, 5.80751], [2.023365, 5.604847, 15.459878], [3.915019, 7.208712, 16.756895], [1.585574, 8.54416, 16.771208], [1.909481, 6.096465, 18.195057], [3.918645, 7.833391, 19.220222], [0.010499, 5.21102, 19.991536], [3.853453, 5.883061, 0.870478], [5.841368, 7.692987, 1.778776], [5.842436, 5.039704, 2.710387], [3.883333, 6.772, 3.376775], [3.899491, 4.263342, 4.555801], [3.906778, 7.351466, 14.27451], [5.898516, 9.092345, 13.67981], [1.895095, 6.438709, 12.731043], [3.9051, 8.182526, 11.784783], [3.904182, 5.571681, 10.917664], [1.932221, 7.285397, 10.064441], [3.902337, 9.00963, 9.154982], [3.902029, 6.377363, 8.315157], [5.855996, 8.149175, 7.400616], [1.943818, 5.467994, 6.351866], [3.900269, 7.182449, 5.817761], [3.910316, 1.102013, 15.434172], [5.776504, 2.59422, 16.704037], [3.91584, 4.434302, 17.241541], [3.913097, 1.54536, 18.214241], [5.859295, 3.512561, 19.139041], [1.943801, 0.849748, 19.930486], [5.841177, 1.504961, 0.840867], [-0.016838, 3.31056, 1.779437], [-0.016364, 0.659312, 2.706008], [5.842229, 2.392747, 3.357334], [5.846354, 8.650812, 4.566924], [5.814743, 3.066234, 14.25388], [-0.001335, 4.735511, 13.666693], [3.906895, 2.039419, 12.671914], [5.859002, 3.842006, 11.730895], [5.866398, 1.169654, 10.94922], [3.903364, 2.918315, 10.026662], [5.856698, 4.657203, 9.109291], [5.854299, 1.997999, 8.317691], [-0.009298, 3.784512, 7.369376], [3.894654, 1.092928, 6.396235], [5.850313, 2.788672, 5.805725], [5.796765, 5.604278, 15.458282], [0.008456, 6.748577, 16.875269], [6.242913, 8.543748, 16.774588], [5.92367, 6.098146, 18.194612], [0.009946, 7.8707, 19.034007], [3.918821, 5.239059, 19.985936], [0.012273, 5.883293, 0.869762], [1.933127, 7.6821, 1.74796], [1.935006, 5.03394, 2.736183], [-0.015907, 6.771081, 3.374572], [-0.020833, 4.2623, 4.554326], [-0.000152, 7.375519, 14.66608], [1.916742, 9.092882, 13.678353], [5.91647, 6.43906, 12.730787], [-0.002927, 8.182874, 11.88186], [-0.003946, 5.555212, 10.930661], [5.874575, 7.285455, 10.064221], [-0.005569, 9.011334, 9.161406], [-0.006906, 6.372331, 8.308353], [1.943393, 8.145713, 7.400627], [5.852115, 5.463634, 6.354001], [-0.014238, 7.182821, 5.813262]]}, "relaxed_by_dft_angstrom": {"symbols": ["Pd", "Pd", "Pd", "Pd", "Pd", "Pd", "Pd", "Pd", "Pd", "Pd", "Pd", "Pd", "Pd", "Pd", "Pd", "Pd", "Pd", "Pd", "Pd", "Pd", "Pd", "Pd", "Pd", "Pd", "Pd", "Pd", "Pd", "Pd", "Pd", "Pd", "Pd", "Pd", "Pd", "Pd", "Pd", "Pd", "Pd", "Pd", "Pd", "Pd", "Pd", "Pd", "Pd", "Pd", "Pd", "Pd", "Pd", "Pd", "Pd", "Pd", "Pd", "Pd", "Pd", "Pd", "Pd", "Pd", "Pd", "Pd", "Pd", "Pd", "Pd", "Pd", "Pd", "Pd", "Pd", "Pd", "Pd", "P", "Pd", "Pd", "Pd", "Pd", "Pd", "Pd", "Pd", "Pd", "Pd", "Pd", "Pd", "Pd", "Pd", "Pd", "Pd", "Pd", "Pd", "Pd", "Pd", "Pd"], "cell": [[7.8162, 0.0, 0.0], [0.0, 8.738777, 0.0], [-1.921483, 1.092347, 19.982565]], "positions": [[0.001864, 1.526189, 15.31556], [2.040843, 2.622493, 16.695287], [0.007039, 4.439391, 17.038653], [0.007736, 1.762588, 18.195264], [1.97531, 3.515759, 19.146693], [5.885379, 0.846996, 19.921597], [1.932367, 1.506165, 0.845513], [3.879666, 3.30317, 1.791284], [3.887069, 0.643853, 2.703219], [1.932751, 2.363034, 3.371052], [1.94207, 8.635092, 4.567344], [2.001619, 3.053514, 14.23367], [3.906131, 4.738635, 13.530902], [-0.002346, 2.092636, 12.643236], [1.950427, 3.838621, 11.717077], [1.937649, 1.163015, 10.956335], [-0.005173, 2.925747, 10.01206], [1.944164, 4.672853, 9.097537], [1.947446, 2.009276, 8.322826], [3.900824, 3.800742, 7.378258], [-0.006229, 1.104649, 6.37801], [1.946844, 2.814293, 5.813818], [2.046891, 5.569332, 15.443378], [3.914538, 7.194059, 16.732808], [1.61018, 8.569993, 16.800073], [1.918717, 6.098506, 18.187172], [3.918285, 7.832496, 19.203736], [0.010485, 5.211166, 19.996146], [3.857149, 5.879645, 0.867076], [5.840732, 7.681981, 1.77342], [5.842202, 5.02709, 2.715442], [3.880651, 6.75542, 3.377796], [3.900385, 4.255954, 4.554632], [3.906438, 7.348485, 14.254332], [5.899982, 9.074743, 13.699897], [1.887558, 6.433977, 12.731649], [3.904246, 8.172056, 11.777412], [3.903375, 5.571427, 10.908425], [1.925099, 7.290083, 10.066144], [3.902469, 9.023459, 9.157581], [3.901982, 6.39409, 8.320583], [5.857232, 8.160453, 7.406012], [1.944808, 5.479753, 6.332135], [3.902339, 7.199105, 5.8226], [3.91244, 1.111885, 15.434596], [5.787921, 2.624945, 16.696037], [3.913537, 4.425353, 17.263138], [3.916226, 1.554784, 18.196616], [5.860427, 3.516661, 19.147228], [1.950639, 0.846518, 19.920914], [5.840174, 1.499544, 0.837352], [-0.013088, 3.303146, 1.79038], [-0.017668, 0.642493, 2.704396], [5.842247, 2.372735, 3.358165], [5.847023, 8.644271, 4.562399], [5.810731, 3.050714, 14.233045], [-0.001797, 4.724233, 13.665944], [3.905296, 2.020349, 12.66468], [5.858005, 3.838385, 11.717151], [5.870626, 1.162759, 10.95667], [3.902876, 2.922714, 10.024836], [5.859613, 4.67274, 9.098981], [5.855898, 2.010075, 8.321951], [-0.009151, 3.797833, 7.370363], [3.896199, 1.104248, 6.388715], [5.850806, 2.804845, 5.80902], [5.770557, 5.563517, 15.441669], [0.008602, 6.796408, 16.925982], [6.216454, 8.571527, 16.807386], [5.914212, 6.098032, 18.184212], [0.009423, 7.870078, 19.043156], [3.918208, 5.236897, 20.00235], [0.007962, 5.878738, 0.865039], [1.934118, 7.679375, 1.748454], [1.936036, 5.020327, 2.739315], [-0.012762, 6.753382, 3.371678], [-0.019462, 4.253364, 4.550777], [-0.001689, 7.349029, 14.711295], [1.914856, 9.076096, 13.700391], [5.92354, 6.433747, 12.731453], [-0.002729, 8.177191, 11.893037], [-0.00393, 5.551, 10.930206], [5.881136, 7.289941, 10.06714], [-0.006159, 9.024291, 9.15737], [-0.006923, 6.387161, 8.308372], [1.942914, 8.157462, 7.40555], [5.852923, 5.475253, 6.336086], [-0.01311, 7.1968, 5.812299]]}}, {"cell": "Σ5(210) tilt boundary with one P", "site": "interstitial, 7 neighbours at 2.27–2.41 Å and the next at 2.96", "energy_from_the_grain_eV": -1.669, "k_mesh": [4, 4, 2], "energy_eV": -615498.3277169721, "stress_GPa": [[1.2667, -0.0052, 0.0631], [-0.0052, 1.0081, -0.0312], [0.0631, -0.0312, -1.76]], "total_site_moment_bohr_magnetons": 0.0, "start_made_by": "relaxation in the learned potential PET-OMat", "start_angstrom": {"symbols": ["Pd", "Pd", "Pd", "Pd", "Pd", "Pd", "Pd", "Pd", "Pd", "Pd", "Pd", "Pd", "Pd", "Pd", "Pd", "Pd", "Pd", "Pd", "Pd", "Pd", "Pd", "Pd", "Pd", "Pd", "Pd", "Pd", "Pd", "Pd", "Pd", "Pd", "Pd", "Pd", "Pd", "Pd", "Pd", "Pd", "Pd", "Pd", "Pd", "Pd", "Pd", "Pd", "Pd", "Pd", "Pd", "Pd", "Pd", "Pd", "Pd", "Pd", "Pd", "Pd", "Pd", "Pd", "Pd", "Pd", "Pd", "Pd", "Pd", "Pd", "Pd", "Pd", "Pd", "Pd", "Pd", "Pd", "Pd", "Pd", "Pd", "Pd", "Pd", "Pd", "Pd", "Pd", "Pd", "Pd", "Pd", "Pd", "Pd", "Pd", "Pd", "Pd", "Pd", "Pd", "Pd", "Pd", "Pd", "Pd", "P"], "cell": [[7.8162, 0.0, 0.0], [0.0, 8.738777, 0.0], [-1.921483, 1.092347, 19.982565]], "positions": [[0.001003, 1.135901, 15.449467], [1.963957, 2.932241, 16.657426], [0.009467, 4.649833, 17.265297], [0.010747, 1.987294, 18.214472], [1.96592, 3.790243, 19.134552], [5.874787, 1.163441, 19.973526], [1.919234, 1.812027, 0.824928], [3.889336, 3.63648, 1.729022], [3.888816, 0.907532, 2.668719], [1.912882, 2.675975, 3.323584], [1.922218, 8.71718, 4.587228], [1.950595, 2.707461, 14.218625], [3.905554, 4.425275, 13.66291], [-0.003224, 1.764067, 12.666349], [1.951305, 3.567698, 11.751375], [1.950713, 0.935741, 10.94732], [-0.005633, 2.696612, 10.052793], [1.94995, 4.452733, 9.16557], [1.933127, 1.813961, 8.353558], [3.899339, 3.630494, 7.443973], [-0.010592, 0.925774, 6.46388], [1.91711, 2.671941, 5.854986], [1.955735, 5.504749, 15.452925], [3.917246, 7.301087, 16.665592], [1.962592, 9.019215, 17.255631], [1.963828, 6.361854, 18.22316], [3.918883, 8.167648, 19.13869], [0.015682, 5.543268, 19.967943], [3.888533, 6.197051, 0.849169], [5.854213, 7.964384, 1.762235], [5.858391, 5.327969, 2.709349], [3.890406, 7.007006, 3.354991], [3.893844, 4.403777, 4.589375], [3.905792, 7.075986, 14.2276], [5.85985, 8.793606, 13.663145], [1.951998, 6.134367, 12.667062], [3.903688, 7.933995, 11.760374], [3.902954, 5.309991, 10.940748], [1.95041, 7.065097, 10.046312], [3.901109, 8.81882, 9.155977], [3.900448, 6.197227, 8.332245], [5.861331, 7.959296, 7.414484], [1.929966, 5.325212, 6.457541], [3.897695, 7.003875, 5.823619], [3.912963, 1.137059, 15.450336], [5.871808, 2.931311, 16.656669], [3.916069, 4.650197, 17.264573], [3.917845, 1.987301, 18.214732], [5.873958, 3.800761, 19.127888], [1.966336, 1.169468, 19.978408], [5.857304, 1.811968, 0.82497], [-0.018382, 3.620072, 1.753173], [-0.017406, 0.929367, 2.704567], [5.86848, 2.674865, 3.323411], [5.864757, 8.716446, 4.587996], [5.860134, 2.708732, 14.21739], [-0.001565, 4.425547, 13.659832], [3.904564, 1.765049, 12.667603], [5.856162, 3.567661, 11.750829], [5.855614, 0.936, 10.94693], [3.90212, 2.689558, 10.047255], [5.852608, 4.453072, 9.166086], [5.867924, 1.81425, 8.353524], [-0.009163, 3.616366, 7.423019], [3.898293, 0.906681, 6.492651], [5.878035, 2.672338, 5.854382], [5.866114, 5.503904, 15.453293], [0.010399, 7.300853, 16.661365], [5.871092, 9.019327, 17.265066], [5.873139, 6.36347, 18.221233], [0.013322, 8.167404, 19.137146], [3.918166, 5.543391, 19.967498], [-0.018889, 6.182573, 0.844714], [1.92455, 7.964051, 1.761534], [1.923203, 5.327962, 2.710853], [-0.017709, 7.030237, 3.357534], [-0.014226, 4.369833, 4.587306], [-0.003304, 7.075976, 14.220692], [1.952145, 8.79332, 13.664791], [5.85734, 6.133668, 12.667089], [-0.004271, 7.935661, 11.752139], [-0.004901, 5.310588, 10.942448], [5.854208, 7.065279, 10.046497], [-0.006653, 8.810624, 9.160054], [-0.007476, 6.184833, 8.337261], [1.937427, 7.959843, 7.414227], [5.865909, 5.325239, 6.457813], [-0.009834, 7.02831, 5.824419], [3.893894, 2.102362, 4.581369]]}, "relaxed_by_dft_angstrom": {"symbols": ["Pd", "Pd", "Pd", "Pd", "Pd", "Pd", "Pd", "Pd", "Pd", "Pd", "Pd", "Pd", "Pd", "Pd", "Pd", "Pd", "Pd", "Pd", "Pd", "Pd", "Pd", "Pd", "Pd", "Pd", "Pd", "Pd", "Pd", "Pd", "Pd", "Pd", "Pd", "Pd", "Pd", "Pd", "Pd", "Pd", "Pd", "Pd", "Pd", "Pd", "Pd", "Pd", "Pd", "Pd", "Pd", "Pd", "Pd", "Pd", "Pd", "Pd", "Pd", "Pd", "Pd", "Pd", "Pd", "Pd", "Pd", "Pd", "Pd", "Pd", "Pd", "Pd", "Pd", "Pd", "Pd", "Pd", "Pd", "Pd", "Pd", "Pd", "Pd", "Pd", "Pd", "Pd", "Pd", "Pd", "Pd", "Pd", "Pd", "Pd", "Pd", "Pd", "Pd", "Pd", "Pd", "Pd", "Pd", "Pd", "P"], "cell": [[7.8162, 0.0, 0.0], [0.0, 8.738777, 0.0], [-1.921483, 1.092347, 19.982565]], "positions": [[0.00088, 1.134606, 15.451936], [1.963796, 2.938115, 16.659505], [0.00788, 4.652405, 17.259715], [0.012342, 1.989518, 18.212381], [1.965106, 3.792517, 19.137798], [5.874278, 1.163386, 19.969035], [1.917203, 1.810593, 0.82739], [3.889442, 3.637041, 1.730513], [3.890143, 0.905061, 2.678761], [1.916932, 2.671545, 3.32465], [1.905976, 8.680377, 4.587991], [1.95108, 2.704503, 14.214874], [3.905635, 4.424037, 13.678141], [-0.003583, 1.757127, 12.665307], [1.950152, 3.559439, 11.74781], [1.949687, 0.929565, 10.951723], [-0.006197, 2.699879, 10.049132], [1.951915, 4.461008, 9.162031], [1.933232, 1.819605, 8.356712], [3.899848, 3.63842, 7.441844], [-0.00965, 0.929672, 6.46124], [1.924975, 2.669981, 5.859445], [1.955458, 5.505174, 15.454068], [3.917102, 7.303226, 16.665558], [1.962976, 9.021681, 17.24822], [1.963361, 6.361553, 18.218802], [3.916956, 8.171059, 19.136203], [0.017374, 5.544423, 19.968894], [3.888321, 6.196985, 0.847216], [5.854323, 7.965506, 1.758662], [5.861115, 5.32847, 2.70995], [3.889679, 7.008265, 3.353618], [3.894794, 4.432424, 4.587486], [3.905591, 7.075557, 14.223367], [5.859616, 8.792021, 13.675361], [1.952447, 6.126731, 12.664291], [3.902857, 7.928079, 11.754893], [3.902747, 5.301783, 10.947767], [1.950631, 7.06748, 10.045348], [3.901228, 8.827906, 9.152485], [3.900607, 6.203849, 8.33654], [5.862705, 7.965057, 7.41764], [1.925775, 5.328433, 6.453044], [3.899311, 7.004953, 5.829591], [3.912948, 1.136508, 15.451653], [5.871902, 2.935163, 16.659], [3.917425, 4.652686, 17.259588], [3.916338, 1.990127, 18.212524], [5.873966, 3.803062, 19.130265], [1.965877, 1.171808, 19.979771], [5.859026, 1.810689, 0.826695], [-0.018441, 3.61909, 1.754492], [-0.017325, 0.928439, 2.705625], [5.864414, 2.671746, 3.323881], [5.883293, 8.68008, 4.588627], [5.85997, 2.70655, 14.214739], [-0.002126, 4.424435, 13.672874], [3.90455, 1.758517, 12.66481], [5.856068, 3.558954, 11.747634], [5.855705, 0.929534, 10.95141], [3.901881, 2.692595, 10.042581], [5.850302, 4.461094, 9.16211], [5.868425, 1.819296, 8.3563], [-0.008786, 3.620475, 7.420548], [3.898976, 0.904154, 6.48074], [5.872035, 2.669608, 5.858612], [5.866292, 5.50611, 15.454915], [0.010712, 7.304221, 16.660867], [5.870481, 9.021621, 17.258325], [5.873451, 6.365085, 18.222125], [0.014128, 8.170694, 19.135327], [3.914959, 5.544252, 19.96825], [-0.019978, 6.18066, 0.840925], [1.924373, 7.96484, 1.758092], [1.919452, 5.327986, 2.710529], [-0.018074, 7.024396, 3.355227], [-0.013461, 4.355994, 4.587533], [-0.002679, 7.073508, 14.215854], [1.952055, 8.791785, 13.677016], [5.856524, 6.126855, 12.664306], [-0.004935, 7.92754, 11.748469], [-0.005511, 5.30243, 10.943556], [5.853232, 7.067513, 10.045218], [-0.006702, 8.819254, 9.160798], [-0.007306, 6.189848, 8.342304], [1.936973, 7.965308, 7.417405], [5.871511, 5.328158, 6.4525], [-0.009087, 7.027686, 5.828366], [3.894431, 2.138791, 4.580967]]}}, {"cell": "clean Σ9(221) tilt boundary", "k_mesh": [4, 4, 2], "energy_eV": -670623.1949823946, "stress_GPa": [[1.4037, -0.0, 0.0], [-0.0, 0.1951, 0.0384], [0.0, 0.0384, -0.5038]], "total_site_moment_bohr_magnetons": 0.0, "start_made_by": "relaxation in the learned potential PET-OMat", "start_angstrom": {"symbols": ["Pd", "Pd", "Pd", "Pd", "Pd", "Pd", "Pd", "Pd", "Pd", "Pd", "Pd", "Pd", "Pd", "Pd", "Pd", "Pd", "Pd", "Pd", "Pd", "Pd", "Pd", "Pd", "Pd", "Pd", "Pd", "Pd", "Pd", "Pd", "Pd", "Pd", "Pd", "Pd", "Pd", "Pd", "Pd", "Pd", "Pd", "Pd", "Pd", "Pd", "Pd", "Pd", "Pd", "Pd", "Pd", "Pd", "Pd", "Pd", "Pd", "Pd", "Pd", "Pd", "Pd", "Pd", "Pd", "Pd", "Pd", "Pd", "Pd", "Pd", "Pd", "Pd", "Pd", "Pd", "Pd", "Pd", "Pd", "Pd", "Pd", "Pd", "Pd", "Pd", "Pd", "Pd", "Pd", "Pd", "Pd", "Pd", "Pd", "Pd", "Pd", "Pd", "Pd", "Pd", "Pd", "Pd", "Pd", "Pd", "Pd", "Pd", "Pd", "Pd", "Pd", "Pd", "Pd", "Pd"], "cell": [[8.290332, -0.0, -0.0], [0.0, 8.290332, -0.0], [-0.0, -0.829033, 21.45435]], "positions": [[0.69527, 4.89909, 16.166344], [2.076992, 0.810396, 17.327598], [0.69527, 3.049759, 17.936848], [2.076992, 5.432188, 18.452861], [0.69527, -0.615009, 19.150473], [2.076992, 1.679706, 19.903802], [0.69527, 4.024888, 20.475578], [2.076992, 6.334565, 21.094363], [0.69527, 1.134048, 0.386601], [2.076992, 3.443725, 1.005386], [0.69527, 5.788907, 1.577162], [2.076992, 8.083622, 2.330491], [0.69527, 2.036425, 3.028103], [2.076992, 4.418855, 3.544117], [0.69527, 6.658217, 4.153366], [2.076992, 2.569524, 5.31462], [2.076992, 7.167087, 15.620691], [0.69527, 1.235042, 15.027738], [2.076992, 3.478372, 14.340976], [0.69527, 5.801239, 13.632337], [2.076992, -0.168265, 13.031997], [0.69527, 2.124905, 12.386437], [2.076992, 4.421318, 11.703993], [0.69527, 6.730437, 11.05559], [2.076992, 0.738176, 10.425375], [0.69527, 3.047296, 9.776971], [2.076992, 5.343708, 9.094527], [0.69527, 7.636878, 8.448967], [2.076992, 1.667375, 7.848627], [0.69527, 3.990242, 7.139988], [2.076992, 6.233572, 6.453226], [0.69527, 0.301526, 5.860273], [3.458714, 4.89909, 16.166344], [4.840436, 0.810396, 17.327598], [3.458714, 3.049759, 17.936848], [4.840436, 5.432188, 18.452861], [3.458714, -0.615009, 19.150473], [4.840436, 1.679706, 19.903802], [3.458714, 4.024888, 20.475578], [4.840436, 6.334565, 21.094363], [3.458714, 1.134048, 0.386601], [4.840436, 3.443725, 1.005386], [3.458714, 5.788907, 1.577162], [4.840436, 8.083622, 2.330491], [3.458714, 2.036425, 3.028103], [4.840436, 4.418855, 3.544117], [3.458714, 6.658217, 4.153366], [4.840436, 2.569524, 5.31462], [4.840436, 7.167087, 15.620691], [3.458714, 1.235042, 15.027738], [4.840436, 3.478372, 14.340976], [3.458714, 5.801239, 13.632337], [4.840436, -0.168265, 13.031997], [3.458714, 2.124905, 12.386437], [4.840436, 4.421318, 11.703993], [3.458714, 6.730437, 11.05559], [4.840436, 0.738176, 10.425375], [3.458714, 3.047296, 9.776971], [4.840436, 5.343708, 9.094527], [3.458714, 7.636878, 8.448967], [4.840436, 1.667375, 7.848627], [3.458714, 3.990242, 7.139988], [4.840436, 6.233572, 6.453226], [3.458714, 0.301526, 5.860273], [6.222158, 4.89909, 16.166344], [7.60388, 0.810396, 17.327598], [6.222158, 3.049759, 17.936848], [7.60388, 5.432188, 18.452861], [6.222158, -0.615009, 19.150473], [7.60388, 1.679706, 19.903802], [6.222158, 4.024888, 20.475578], [7.60388, 6.334565, 21.094363], [6.222158, 1.134048, 0.386601], [7.60388, 3.443725, 1.005386], [6.222158, 5.788907, 1.577162], [7.60388, 8.083622, 2.330491], [6.222158, 2.036425, 3.028103], [7.60388, 4.418855, 3.544117], [6.222158, 6.658217, 4.153366], [7.60388, 2.569524, 5.31462], [7.60388, 7.167087, 15.620691], [6.222158, 1.235042, 15.027738], [7.60388, 3.478372, 14.340976], [6.222158, 5.801239, 13.632337], [7.60388, -0.168265, 13.031997], [6.222158, 2.124905, 12.386437], [7.60388, 4.421318, 11.703993], [6.222158, 6.730437, 11.05559], [7.60388, 0.738176, 10.425375], [6.222158, 3.047296, 9.776971], [7.60388, 5.343708, 9.094527], [6.222158, 7.636878, 8.448967], [7.60388, 1.667375, 7.848627], [6.222158, 3.990242, 7.139988], [7.60388, 6.233572, 6.453226], [6.222158, 0.301526, 5.860273]]}, "relaxed_by_dft_angstrom": {"symbols": ["Pd", "Pd", "Pd", "Pd", "Pd", "Pd", "Pd", "Pd", "Pd", "Pd", "Pd", "Pd", "Pd", "Pd", "Pd", "Pd", "Pd", "Pd", "Pd", "Pd", "Pd", "Pd", "Pd", "Pd", "Pd", "Pd", "Pd", "Pd", "Pd", "Pd", "Pd", "Pd", "Pd", "Pd", "Pd", "Pd", "Pd", "Pd", "Pd", "Pd", "Pd", "Pd", "Pd", "Pd", "Pd", "Pd", "Pd", "Pd", "Pd", "Pd", "Pd", "Pd", "Pd", "Pd", "Pd", "Pd", "Pd", "Pd", "Pd", "Pd", "Pd", "Pd", "Pd", "Pd", "Pd", "Pd", "Pd", "Pd", "Pd", "Pd", "Pd", "Pd", "Pd", "Pd", "Pd", "Pd", "Pd", "Pd", "Pd", "Pd", "Pd", "Pd", "Pd", "Pd", "Pd", "Pd", "Pd", "Pd", "Pd", "Pd", "Pd", "Pd", "Pd", "Pd", "Pd", "Pd"], "cell": [[8.290332, 0.0, 0.0], [0.0, 8.290332, 0.0], [0.0, -0.829033, 21.45435]], "positions": [[0.69527, 4.89909, 16.166344], [2.076992, 0.810396, 17.327598], [0.69527, 3.049759, 17.936848], [2.076992, 5.432188, 18.452861], [0.69527, -0.615009, 19.150473], [2.076992, 1.679706, 19.903802], [0.69527, 4.024888, 20.475578], [2.076992, 6.334565, 21.094363], [0.69527, 1.134048, 0.386601], [2.076992, 3.443725, 1.005386], [0.69527, 5.788907, 1.577162], [2.076992, 8.083622, 2.330491], [0.69527, 2.036425, 3.028103], [2.076992, 4.418855, 3.544117], [0.69527, 6.658217, 4.153366], [2.076992, 2.569524, 5.31462], [2.076992, 7.167087, 15.620691], [0.69527, 1.235042, 15.027738], [2.076992, 3.478372, 14.340976], [0.69527, 5.801239, 13.632337], [2.076992, -0.168265, 13.031997], [0.69527, 2.124905, 12.386437], [2.076992, 4.421318, 11.703993], [0.69527, 6.730437, 11.05559], [2.076992, 0.738176, 10.425375], [0.69527, 3.047296, 9.776971], [2.076992, 5.343708, 9.094527], [0.69527, 7.636878, 8.448967], [2.076992, 1.667375, 7.848627], [0.69527, 3.990242, 7.139988], [2.076992, 6.233572, 6.453226], [0.69527, 0.301526, 5.860273], [3.458714, 4.89909, 16.166344], [4.840436, 0.810396, 17.327598], [3.458714, 3.049759, 17.936848], [4.840436, 5.432188, 18.452861], [3.458714, -0.615009, 19.150473], [4.840436, 1.679706, 19.903802], [3.458714, 4.024888, 20.475578], [4.840436, 6.334565, 21.094363], [3.458714, 1.134048, 0.386601], [4.840436, 3.443725, 1.005386], [3.458714, 5.788907, 1.577162], [4.840436, 8.083622, 2.330491], [3.458714, 2.036425, 3.028103], [4.840436, 4.418855, 3.544117], [3.458714, 6.658217, 4.153366], [4.840436, 2.569524, 5.31462], [4.840436, 7.167087, 15.620691], [3.458714, 1.235042, 15.027738], [4.840436, 3.478372, 14.340976], [3.458714, 5.801239, 13.632337], [4.840436, -0.168265, 13.031997], [3.458714, 2.124905, 12.386437], [4.840436, 4.421318, 11.703993], [3.458714, 6.730437, 11.05559], [4.840436, 0.738176, 10.425375], [3.458714, 3.047296, 9.776971], [4.840436, 5.343708, 9.094527], [3.458714, 7.636878, 8.448967], [4.840436, 1.667375, 7.848627], [3.458714, 3.990242, 7.139988], [4.840436, 6.233572, 6.453226], [3.458714, 0.301526, 5.860273], [6.222158, 4.89909, 16.166344], [7.60388, 0.810396, 17.327598], [6.222158, 3.049759, 17.936848], [7.60388, 5.432188, 18.452861], [6.222158, -0.615009, 19.150473], [7.60388, 1.679706, 19.903802], [6.222158, 4.024888, 20.475578], [7.60388, 6.334565, 21.094363], [6.222158, 1.134048, 0.386601], [7.60388, 3.443725, 1.005386], [6.222158, 5.788907, 1.577162], [7.60388, 8.083622, 2.330491], [6.222158, 2.036425, 3.028103], [7.60388, 4.418855, 3.544117], [6.222158, 6.658217, 4.153366], [7.60388, 2.569524, 5.31462], [7.60388, 7.167087, 15.620691], [6.222158, 1.235042, 15.027738], [7.60388, 3.478372, 14.340976], [6.222158, 5.801239, 13.632337], [7.60388, -0.168265, 13.031997], [6.222158, 2.124905, 12.386437], [7.60388, 4.421318, 11.703993], [6.222158, 6.730437, 11.05559], [7.60388, 0.738176, 10.425375], [6.222158, 3.047296, 9.776971], [7.60388, 5.343708, 9.094527], [6.222158, 7.636878, 8.448967], [7.60388, 1.667375, 7.848627], [6.222158, 3.990242, 7.139988], [7.60388, 6.233572, 6.453226], [6.222158, 0.301526, 5.860273]]}}, {"cell": "Σ9(221) tilt boundary with one P", "site": "interstitial, with like sites only 2.75 Å apart, 8 neighbours at 2.24–2.52 Å and the next at 3.42", "energy_from_the_grain_eV": -1.447, "k_mesh": [4, 4, 2], "energy_eV": -671385.2149083912, "stress_GPa": [[0.1913, -0.0, -0.0], [-0.0, -0.7635, -0.1205], [-0.0, -0.1205, -2.1427]], "total_site_moment_bohr_magnetons": 0.0, "start_made_by": "relaxation in the learned potential PET-OMat", "start_angstrom": {"symbols": ["Pd", "Pd", "Pd", "Pd", "Pd", "Pd", "Pd", "Pd", "Pd", "Pd", "Pd", "Pd", "Pd", "Pd", "Pd", "Pd", "Pd", "Pd", "Pd", "Pd", "Pd", "Pd", "Pd", "Pd", "Pd", "Pd", "Pd", "Pd", "Pd", "Pd", "Pd", "Pd", "Pd", "Pd", "Pd", "Pd", "Pd", "Pd", "Pd", "Pd", "Pd", "Pd", "Pd", "Pd", "Pd", "Pd", "Pd", "Pd", "Pd", "Pd", "Pd", "Pd", "Pd", "Pd", "Pd", "Pd", "Pd", "Pd", "Pd", "Pd", "Pd", "Pd", "Pd", "Pd", "Pd", "Pd", "Pd", "Pd", "Pd", "Pd", "Pd", "Pd", "Pd", "Pd", "Pd", "Pd", "Pd", "Pd", "Pd", "Pd", "Pd", "Pd", "Pd", "Pd", "Pd", "Pd", "Pd", "Pd", "Pd", "Pd", "Pd", "Pd", "Pd", "Pd", "Pd", "Pd", "P"], "cell": [[8.290332, 0.0, 0.0], [0.0, 8.290332, 0.0], [0.0, -0.829033, 21.45435]], "positions": [[0.695744, 4.907184, 16.171028], [2.074019, 0.793963, 17.329099], [0.695744, 3.034111, 17.913807], [2.077111, 5.40537, 18.447799], [0.695744, -0.643001, 19.139499], [2.071381, 1.659043, 19.88252], [0.695744, 3.991011, 20.456824], [2.077487, 6.292217, 21.070993], [0.695744, 1.103249, 0.362045], [2.07196, 3.380065, 1.010061], [0.695744, 5.727865, 1.554859], [2.055541, 8.025227, 2.267788], [0.695744, 1.975194, 3.070116], [2.079077, 4.416278, 3.526129], [0.695744, 6.656515, 4.155862], [2.054655, 2.647262, 5.3644], [2.077805, 7.169788, 15.625759], [0.695744, 1.247809, 15.042972], [2.07567, 3.488296, 14.354947], [0.695744, 5.817654, 13.647741], [2.076963, -0.150118, 13.053337], [0.695744, 2.140983, 12.408734], [2.077694, 4.444558, 11.735914], [0.695744, 6.758997, 11.081523], [2.076482, 0.758659, 10.452004], [0.695744, 3.080524, 9.82607], [2.075917, 5.383091, 9.138501], [0.695744, 7.665931, 8.457854], [2.068258, 1.701429, 7.892849], [0.695744, 4.02498, 7.213889], [2.068729, 6.241021, 6.470446], [0.695744, 0.333544, 5.854152], [3.454136, 4.901912, 16.165325], [4.84091, 0.794351, 17.322541], [3.457517, 3.027499, 17.906242], [4.84091, 5.395354, 18.423112], [3.458485, -0.64868, 19.117143], [4.84091, 1.650743, 19.87298], [3.455791, 3.973329, 20.445483], [4.84091, 6.273373, 21.030585], [3.446791, 1.104579, 0.321493], [4.84091, 3.381274, 0.988208], [3.445096, 5.711089, 1.531004], [4.84091, 7.975699, 2.135916], [3.435091, 1.982393, 3.042258], [4.84091, 4.42456, 3.49378], [3.458797, 6.673095, 4.145843], [4.84091, 2.669476, 5.366531], [4.84091, 7.164299, 15.628608], [3.457957, 1.248534, 15.044584], [4.84091, 3.486615, 14.355803], [3.459433, 5.814603, 13.650589], [4.84091, -0.150223, 13.059527], [3.457865, 2.140445, 12.411544], [4.84091, 4.439099, 11.735511], [3.45986, 6.750867, 11.095737], [4.84091, 0.756695, 10.46476], [3.454215, 3.075453, 9.822242], [4.84091, 5.370267, 9.137698], [3.45977, 7.655898, 8.49278], [4.84091, 1.709269, 7.920284], [3.450649, 4.021448, 7.203008], [4.84091, 6.233488, 6.484166], [3.407032, 0.3318, 5.954947], [6.227684, 4.901912, 16.165325], [7.607801, 0.793963, 17.329099], [6.224303, 3.027499, 17.906242], [7.604709, 5.40537, 18.447799], [6.223334, -0.64868, 19.117143], [7.610439, 1.659043, 19.88252], [6.226028, 3.973329, 20.445483], [7.604333, 6.292217, 21.070993], [6.235029, 1.104579, 0.321493], [7.609859, 3.380065, 1.010061], [6.236724, 5.711089, 1.531004], [7.626278, 8.025227, 2.267788], [6.246728, 1.982393, 3.042258], [7.602742, 4.416278, 3.526129], [6.223023, 6.673095, 4.145843], [7.627164, 2.647262, 5.3644], [7.604015, 7.169788, 15.625759], [6.223862, 1.248534, 15.044584], [7.60615, 3.488296, 14.354947], [6.222387, 5.814603, 13.650589], [7.604857, -0.150118, 13.053337], [6.223955, 2.140445, 12.411544], [7.604125, 4.444558, 11.735914], [6.22196, 6.750867, 11.095737], [7.605338, 0.758659, 10.452004], [6.227604, 3.075453, 9.822242], [7.605903, 5.383091, 9.138501], [6.22205, 7.655898, 8.49278], [7.613562, 1.701429, 7.892849], [6.231171, 4.021448, 7.203008], [7.613091, 6.241021, 6.470446], [6.274787, 0.3318, 5.954947], [4.84091, 0.512186, 4.21511]]}, "relaxed_by_dft_angstrom": {"symbols": ["Pd", "Pd", "Pd", "Pd", "Pd", "Pd", "Pd", "Pd", "Pd", "Pd", "Pd", "Pd", "Pd", "Pd", "Pd", "Pd", "Pd", "Pd", "Pd", "Pd", "Pd", "Pd", "Pd", "Pd", "Pd", "Pd", "Pd", "Pd", "Pd", "Pd", "Pd", "Pd", "Pd", "Pd", "Pd", "Pd", "Pd", "Pd", "Pd", "Pd", "Pd", "Pd", "Pd", "Pd", "Pd", "Pd", "Pd", "Pd", "Pd", "Pd", "Pd", "Pd", "Pd", "Pd", "Pd", "Pd", "Pd", "Pd", "Pd", "Pd", "Pd", "Pd", "Pd", "Pd", "Pd", "Pd", "Pd", "Pd", "Pd", "Pd", "Pd", "Pd", "Pd", "Pd", "Pd", "Pd", "Pd", "Pd", "Pd", "Pd", "Pd", "Pd", "Pd", "Pd", "Pd", "Pd", "Pd", "Pd", "Pd", "Pd", "Pd", "Pd", "Pd", "Pd", "Pd", "Pd", "P"], "cell": [[8.290332, 0.0, 0.0], [0.0, 8.290332, 0.0], [0.0, -0.829033, 21.45435]], "positions": [[0.695744, 4.909161, 16.17054], [2.073685, 0.777056, 17.334137], [0.695744, 3.023795, 17.905971], [2.07742, 5.392932, 18.445883], [0.695744, -0.650518, 19.142984], [2.071126, 1.660353, 19.883159], [0.695744, 3.987695, 20.455633], [2.077047, 6.291119, 21.072802], [0.695744, 1.110398, 0.355648], [2.073864, 3.389679, 1.014001], [0.695744, 5.735655, 1.558199], [2.051807, 8.039655, 2.263923], [0.695744, 1.994341, 3.063732], [2.079571, 4.426475, 3.535112], [0.695744, 6.675804, 4.150026], [2.056171, 2.63542, 5.361266], [2.07815, 7.167022, 15.616239], [0.695744, 1.244666, 15.050188], [2.075121, 3.487918, 14.358666], [0.695744, 5.818485, 13.642782], [2.076786, -0.14929, 13.048726], [0.695744, 2.144997, 12.416625], [2.078143, 4.44455, 11.738925], [0.695744, 6.753578, 11.070952], [2.076709, 0.763631, 10.462351], [0.695744, 3.081213, 9.826206], [2.074745, 5.376233, 9.128209], [0.695744, 7.664647, 8.463978], [2.06803, 1.7027, 7.902571], [0.695744, 4.019442, 7.206499], [2.06992, 6.236459, 6.457883], [0.695744, 0.330504, 5.873405], [3.454089, 4.902633, 16.162651], [4.84091, 0.778501, 17.327453], [3.458123, 3.01803, 17.898299], [4.84091, 5.382852, 18.421178], [3.458031, -0.655586, 19.120761], [4.84091, 1.652001, 19.872528], [3.455293, 3.972052, 20.445041], [4.84091, 6.27237, 21.024007], [3.446523, 1.110188, 0.316734], [4.84091, 3.390311, 0.98825], [3.445915, 5.722049, 1.531018], [4.84091, 7.986552, 2.127814], [3.437283, 1.986392, 3.042832], [4.84091, 4.42987, 3.497859], [3.458758, 6.689458, 4.137499], [4.84091, 2.665646, 5.365126], [4.84091, 7.161433, 15.619884], [3.45814, 1.24659, 15.052185], [4.84091, 3.487119, 14.358066], [3.459229, 5.816943, 13.644998], [4.84091, -0.149288, 13.055775], [3.458118, 2.144115, 12.419377], [4.84091, 4.439601, 11.738704], [3.459499, 6.746102, 11.084848], [4.84091, 0.760642, 10.475949], [3.454558, 3.07632, 9.822165], [4.84091, 5.36278, 9.131024], [3.459332, 7.652953, 8.502572], [4.84091, 1.709137, 7.929832], [3.451298, 4.018168, 7.19868], [4.84091, 6.234745, 6.481092], [3.410546, 0.330022, 5.972286], [6.227731, 4.902633, 16.162651], [7.608135, 0.777056, 17.334137], [6.223697, 3.01803, 17.898299], [7.6044, 5.392932, 18.445883], [6.223789, -0.655586, 19.120761], [7.610694, 1.660353, 19.883159], [6.226527, 3.972052, 20.445041], [7.604773, 6.291119, 21.072802], [6.235297, 1.110188, 0.316734], [7.607955, 3.389679, 1.014001], [6.235905, 5.722049, 1.531018], [7.630013, 8.039655, 2.263923], [6.244537, 1.986392, 3.042832], [7.602249, 4.426475, 3.535112], [6.223061, 6.689458, 4.137499], [7.625649, 2.63542, 5.361266], [7.60367, 7.167022, 15.616239], [6.22368, 1.24659, 15.052185], [7.606698, 3.487918, 14.358666], [6.22259, 5.816943, 13.644998], [7.605034, -0.14929, 13.048726], [6.223702, 2.144115, 12.419377], [7.603677, 4.44455, 11.738925], [6.222321, 6.746102, 11.084848], [7.605111, 0.763631, 10.462351], [6.227262, 3.07632, 9.822165], [7.607075, 5.376233, 9.128209], [6.222488, 7.652953, 8.502572], [7.613789, 1.7027, 7.902571], [6.230522, 4.018168, 7.19868], [7.611899, 6.236459, 6.457883], [6.271274, 0.330022, 5.972286], [4.84091, 0.505085, 4.218123]]}}, {"cell": "Σ9(221) tilt boundary with one P", "site": "in place of one Pd, 0.7 Å from site 1, with like sites only 2.76 Å apart, 7 neighbours at 2.26–2.42 Å and the next at 3.09", "energy_from_the_grain_eV": -1.042, "k_mesh": [4, 4, 2], "energy_eV": -664399.1255679753, "stress_GPa": [[1.3548, -0.1273, 0.2235], [-0.1273, 0.6513, -0.1178], [0.2235, -0.1178, 0.2989]], "total_site_moment_bohr_magnetons": 0.0, "start_made_by": "relaxation in the learned potential PET-OMat", "start_angstrom": {"symbols": ["P", "Pd", "Pd", "Pd", "Pd", "Pd", "Pd", "Pd", "Pd", "Pd", "Pd", "Pd", "Pd", "Pd", "Pd", "Pd", "Pd", "Pd", "Pd", "Pd", "Pd", "Pd", "Pd", "Pd", "Pd", "Pd", "Pd", "Pd", "Pd", "Pd", "Pd", "Pd", "Pd", "Pd", "Pd", "Pd", "Pd", "Pd", "Pd", "Pd", "Pd", "Pd", "Pd", "Pd", "Pd", "Pd", "Pd", "Pd", "Pd", "Pd", "Pd", "Pd", "Pd", "Pd", "Pd", "Pd", "Pd", "Pd", "Pd", "Pd", "Pd", "Pd", "Pd", "Pd", "Pd", "Pd", "Pd", "Pd", "Pd", "Pd", "Pd", "Pd", "Pd", "Pd", "Pd", "Pd", "Pd", "Pd", "Pd", "Pd", "Pd", "Pd", "Pd", "Pd", "Pd", "Pd", "Pd", "Pd", "Pd", "Pd", "Pd", "Pd", "Pd", "Pd", "Pd", "Pd"], "cell": [[8.290332, 0.0, 0.0], [0.0, 8.290332, 0.0], [0.0, -0.829033, 21.45435]], "positions": [[1.28867, 5.18333, 15.996916], [1.930902, 0.95535, 17.359219], [0.482593, 3.356368, 17.031095], [1.936134, 5.500803, 18.246104], [0.58953, -0.578129, 19.11766], [1.979628, 1.71854, 19.897753], [0.644048, 4.04224, 20.332346], [2.003248, 6.344038, 21.034743], [0.636389, 1.146416, 0.363641], [2.023575, 3.475275, 0.97529], [0.650877, 5.804896, 1.538284], [2.032056, 8.097754, 2.318449], [0.665455, 2.059168, 3.0097], [2.036761, 4.431198, 3.529084], [0.66201, 6.668619, 4.145724], [2.066041, 2.576603, 5.318144], [2.371817, 7.209551, 15.766687], [0.712247, 1.095026, 15.032695], [2.08514, 3.456611, 14.489737], [0.770632, 5.760464, 13.79599], [2.132962, -0.215468, 13.068602], [0.744684, 2.072641, 12.43012], [2.116084, 4.392812, 11.775854], [0.730864, 6.688557, 11.128166], [2.103749, 0.705164, 10.446474], [0.721411, 3.024158, 9.822405], [2.090521, 5.325144, 9.130454], [0.708971, 7.614645, 8.469323], [2.085011, 1.656781, 7.866529], [0.696316, 3.979933, 7.170468], [2.067347, 6.223572, 6.461212], [0.697399, 0.295805, 5.874269], [3.646487, 4.860041, 16.149335], [4.714431, 0.870031, 17.32866], [3.297168, 3.097883, 17.98719], [4.772435, 5.476552, 18.47334], [3.355807, -0.582509, 19.126347], [4.747858, 1.710899, 19.935626], [3.385544, 4.076893, 20.465687], [4.776578, 6.379164, 21.097175], [3.392811, 1.14988, 0.386302], [4.785903, 3.470734, 1.025663], [3.410376, 5.819516, 1.570266], [4.800526, 8.111698, 2.335789], [3.423838, 2.056705, 3.027405], [4.799104, 4.438565, 3.562182], [3.420915, 6.677204, 4.15398], [4.833852, 2.568501, 5.321169], [5.133127, 7.147222, 15.726341], [3.51166, 1.234971, 15.009263], [4.916318, 3.449409, 14.287765], [3.558442, 5.798152, 13.649692], [4.890141, -0.197684, 13.063311], [3.490596, 2.106442, 12.400342], [4.890886, 4.404447, 11.708424], [3.492114, 6.705881, 11.07226], [4.868191, 0.709251, 10.430348], [3.480474, 3.028939, 9.799239], [4.859337, 5.328628, 9.107443], [3.469726, 7.618372, 8.458815], [4.849687, 1.657563, 7.859794], [3.457641, 3.981532, 7.157442], [4.832336, 6.223706, 6.455948], [3.457624, 0.302049, 5.876105], [6.336451, 4.756966, 16.163023], [7.498622, 0.911433, 17.323692], [6.082325, 3.070939, 18.025433], [7.493938, 5.443588, 18.464556], [6.133352, -0.554042, 19.14815], [7.556772, 1.742355, 19.875946], [6.154782, 4.059051, 20.514235], [7.540839, 6.354171, 21.082037], [6.171473, 1.169093, 0.387747], [7.564957, 3.474877, 0.982122], [6.17359, 5.818722, 1.591831], [7.565941, 8.102727, 2.324054], [6.194952, 2.060416, 3.029552], [7.566453, 4.431201, 3.537623], [6.192455, 6.678851, 4.160344], [7.60359, 2.57244, 5.319506], [7.943604, 6.894776, 16.054482], [6.260823, 1.187815, 15.017581], [7.66615, 3.402583, 14.365979], [6.312223, 5.782472, 13.696804], [7.651213, -0.242455, 13.108901], [6.272473, 2.073011, 12.372963], [7.650519, 4.393007, 11.760001], [6.25678, 6.707251, 11.092815], [7.64061, 0.695127, 10.448053], [6.251281, 3.024244, 9.790643], [7.623888, 5.327382, 9.133223], [6.236272, 7.617293, 8.463872], [7.618332, 1.65421, 7.866945], [6.226689, 3.981504, 7.15594], [7.59877, 6.225166, 6.464168], [6.224718, 0.302776, 5.881065]]}, "relaxed_by_dft_angstrom": {"symbols": ["P", "Pd", "Pd", "Pd", "Pd", "Pd", "Pd", "Pd", "Pd", "Pd", "Pd", "Pd", "Pd", "Pd", "Pd", "Pd", "Pd", "Pd", "Pd", "Pd", "Pd", "Pd", "Pd", "Pd", "Pd", "Pd", "Pd", "Pd", "Pd", "Pd", "Pd", "Pd", "Pd", "Pd", "Pd", "Pd", "Pd", "Pd", "Pd", "Pd", "Pd", "Pd", "Pd", "Pd", "Pd", "Pd", "Pd", "Pd", "Pd", "Pd", "Pd", "Pd", "Pd", "Pd", "Pd", "Pd", "Pd", "Pd", "Pd", "Pd", "Pd", "Pd", "Pd", "Pd", "Pd", "Pd", "Pd", "Pd", "Pd", "Pd", "Pd", "Pd", "Pd", "Pd", "Pd", "Pd", "Pd", "Pd", "Pd", "Pd", "Pd", "Pd", "Pd", "Pd", "Pd", "Pd", "Pd", "Pd", "Pd", "Pd", "Pd", "Pd", "Pd", "Pd", "Pd", "Pd"], "cell": [[8.290332, 0.0, 0.0], [0.0, 8.290332, 0.0], [0.0, -0.829033, 21.45435]], "positions": [[1.294738, 5.178766, 16.001985], [1.935324, 0.926495, 17.364132], [0.479655, 3.348323, 17.03675], [1.939123, 5.482646, 18.252572], [0.592199, -0.592279, 19.128241], [1.979201, 1.716934, 19.893592], [0.646377, 4.040951, 20.327339], [2.004477, 6.337895, 21.047903], [0.637972, 1.145683, 0.358673], [2.023739, 3.475045, 0.974378], [0.649662, 5.803327, 1.537281], [2.033991, 8.104134, 2.315332], [0.66528, 2.068636, 3.011822], [2.039477, 4.437047, 3.530831], [0.667479, 6.681802, 4.141706], [2.063996, 2.578716, 5.320703], [2.377828, 7.206058, 15.739517], [0.716068, 1.098577, 15.037395], [2.083931, 3.4629, 14.492462], [0.767011, 5.752837, 13.785595], [2.126986, -0.209537, 13.062653], [0.739616, 2.075977, 12.434939], [2.109158, 4.392162, 11.773772], [0.726233, 6.687252, 11.121001], [2.10284, 0.7084, 10.45697], [0.71929, 3.021907, 9.821394], [2.089273, 5.322606, 9.128039], [0.709604, 7.613151, 8.474653], [2.085521, 1.65305, 7.872421], [0.696667, 3.977428, 7.174583], [2.068131, 6.224996, 6.455713], [0.694706, 0.300265, 5.880569], [3.654209, 4.866481, 16.14719], [4.718688, 0.852424, 17.33656], [3.297426, 3.086238, 17.974896], [4.772042, 5.463631, 18.478311], [3.355603, -0.5934, 19.13566], [4.749635, 1.709531, 19.935473], [3.385053, 4.071831, 20.459747], [4.776038, 6.376583, 21.108452], [3.395047, 1.152904, 0.385151], [4.786607, 3.475127, 1.027507], [3.409985, 5.817991, 1.569292], [4.801305, 8.117969, 2.339618], [3.423851, 2.064528, 3.03216], [4.803793, 4.444976, 3.565217], [3.424854, 6.688015, 4.150643], [4.830983, 2.571946, 5.324352], [5.131188, 7.152452, 15.707076], [3.514996, 1.242619, 15.01652], [4.918742, 3.459494, 14.287546], [3.555053, 5.798788, 13.63892], [4.884198, -0.194571, 13.057107], [3.486658, 2.114227, 12.407708], [4.884176, 4.4073, 11.704676], [3.488296, 6.704276, 11.063631], [4.865847, 0.713858, 10.437328], [3.478416, 3.027839, 9.795852], [4.858733, 5.326754, 9.101361], [3.470042, 7.616824, 8.461925], [4.851107, 1.654559, 7.863161], [3.457769, 3.980631, 7.159853], [4.834383, 6.223769, 6.448739], [3.456378, 0.304803, 5.882783], [6.342186, 4.772462, 16.160183], [7.502364, 0.893737, 17.334596], [6.080893, 3.063722, 18.014704], [7.49029, 5.442381, 18.464075], [6.13101, -0.562621, 19.158355], [7.555278, 1.739707, 19.874733], [6.158957, 4.059189, 20.509343], [7.54258, 6.349704, 21.089415], [6.172433, 1.172243, 0.389817], [7.566648, 3.476854, 0.981736], [6.172746, 5.819765, 1.592273], [7.566997, 8.109377, 2.323111], [6.195023, 2.066974, 3.036093], [7.570682, 4.438951, 3.539754], [6.197732, 6.690293, 4.156798], [7.601409, 2.577438, 5.321349], [7.952989, 6.896027, 16.035919], [6.262714, 1.190938, 15.023633], [7.662701, 3.403147, 14.36487], [6.306067, 5.785581, 13.682454], [7.647694, -0.241724, 13.110011], [6.266092, 2.078113, 12.378218], [7.644924, 4.390539, 11.758901], [6.253576, 6.70618, 11.082129], [7.637548, 0.697016, 10.458775], [6.250252, 3.022807, 9.787008], [7.62364, 5.325027, 9.131065], [6.236715, 7.615583, 8.464812], [7.619992, 1.650406, 7.870892], [6.227146, 3.981214, 7.158009], [7.60155, 6.227387, 6.458483], [6.222364, 0.306485, 5.884231]]}}, {"cell": "Σ9(221) tilt boundary with one P", "site": "in place of one Pd, 0.7 Å from site 1, with like sites only 2.76 Å apart, 7 neighbours at 2.26–2.41 Å and the next at 3.07", "energy_from_the_grain_eV": -0.993, "k_mesh": [4, 4, 2], "energy_eV": -664399.076454113, "stress_GPa": [[1.3487, -0.1232, -0.2195], [-0.1232, 0.5869, 0.393], [-0.2195, 0.393, 0.2904]], "total_site_moment_bohr_magnetons": 0.0, "start_made_by": "relaxation in the learned potential PET-OMat", "start_angstrom": {"symbols": ["Pd", "Pd", "Pd", "Pd", "Pd", "Pd", "Pd", "Pd", "Pd", "Pd", "Pd", "Pd", "Pd", "Pd", "P", "Pd", "Pd", "Pd", "Pd", "Pd", "Pd", "Pd", "Pd", "Pd", "Pd", "Pd", "Pd", "Pd", "Pd", "Pd", "Pd", "Pd", "Pd", "Pd", "Pd", "Pd", "Pd", "Pd", "Pd", "Pd", "Pd", "Pd", "Pd", "Pd", "Pd", "Pd", "Pd", "Pd", "Pd", "Pd", "Pd", "Pd", "Pd", "Pd", "Pd", "Pd", "Pd", "Pd", "Pd", "Pd", "Pd", "Pd", "Pd", "Pd", "Pd", "Pd", "Pd", "Pd", "Pd", "Pd", "Pd", "Pd", "Pd", "Pd", "Pd", "Pd", "Pd", "Pd", "Pd", "Pd", "Pd", "Pd", "Pd", "Pd", "Pd", "Pd", "Pd", "Pd", "Pd", "Pd", "Pd", "Pd", "Pd", "Pd", "Pd", "Pd"], "cell": [[8.290332, 0.0, 0.0], [0.0, 8.290332, 0.0], [0.0, -0.829033, 21.45435]], "positions": [[0.707021, 4.904577, 16.175617], [2.052368, 0.843135, 17.340254], [0.66957, 3.087816, 17.972457], [2.060009, 5.467111, 18.484899], [0.671833, -0.569744, 19.199754], [2.040362, 1.746477, 19.931507], [0.66188, 4.087855, 20.550921], [2.032354, 6.383309, 21.151206], [0.647457, 1.214896, 0.424861], [2.033559, 3.554593, 1.091921], [0.619537, 5.849597, 1.752459], [2.013285, 8.189393, 2.347213], [0.680441, 2.219692, 3.012205], [1.724915, 4.73154, 4.02681], [0.101682, 6.434355, 3.97316], [2.184483, 2.441081, 5.298827], [2.093501, 7.173643, 15.636572], [0.704492, 1.222447, 15.018982], [2.093273, 3.469475, 14.344519], [0.723845, 5.793804, 13.629499], [2.104727, -0.188216, 13.022884], [0.73024, 2.108366, 12.373765], [2.11994, 4.402567, 11.701481], [0.742732, 6.703589, 11.015608], [2.119935, 0.705198, 10.409369], [0.758827, 3.031458, 9.759009], [2.144183, 5.312478, 9.075899], [0.750203, 7.603647, 8.317771], [2.127716, 1.602669, 7.833517], [0.805159, 3.939039, 7.097986], [2.184184, 6.204351, 6.448288], [0.904708, -0.013687, 5.000383], [3.46386, 4.897908, 16.177533], [4.823949, 0.839258, 17.332143], [3.434159, 3.081592, 17.968502], [4.826547, 5.475194, 18.455239], [3.430544, -0.56916, 19.163976], [4.813685, 1.729811, 19.911643], [3.427281, 4.072276, 20.514884], [4.792906, 6.373275, 21.097255], [3.410159, 1.211977, 0.367664], [4.793237, 3.503733, 1.038891], [3.368528, 5.831179, 1.646883], [4.765113, 8.141532, 2.26619], [3.422233, 2.113097, 3.001944], [4.541847, 4.462137, 3.66482], [3.348401, 6.842236, 4.141139], [4.969578, 2.49546, 5.307287], [4.856831, 7.166195, 15.641373], [3.466323, 1.223019, 15.029272], [4.859734, 3.467581, 14.35303], [3.486462, 5.787675, 13.644423], [4.872974, -0.188927, 13.040176], [3.491583, 2.104286, 12.393425], [4.884144, 4.394298, 11.712078], [3.508669, 6.697144, 11.065763], [4.898086, 0.708861, 10.446195], [3.514418, 3.011218, 9.781462], [4.907965, 5.29017, 9.091641], [3.528488, 7.591238, 8.490571], [4.936129, 1.633086, 7.888311], [3.55027, 3.916471, 7.128025], [4.908608, 6.176376, 6.464768], [3.601331, 0.275407, 5.977919], [6.239911, 4.902817, 16.173723], [7.592387, 0.834946, 17.339112], [6.199208, 3.078178, 17.956602], [7.59486, 5.469651, 18.480847], [6.203043, -0.574297, 19.173948], [7.575499, 1.733047, 19.926299], [6.190368, 4.074203, 20.491117], [7.568642, 6.380893, 21.165935], [6.194031, 1.177423, 0.395938], [7.548599, 3.523508, 1.043448], [6.123539, 5.81629, 1.600121], [7.594254, 8.141974, 2.470844], [6.169584, 2.070511, 2.99699], [7.303979, 4.407065, 3.709659], [6.030036, 6.737081, 4.125805], [7.754011, 2.408889, 5.335043], [7.621137, 7.173326, 15.628145], [6.23468, 1.224, 15.027695], [7.625415, 3.47162, 14.342411], [6.250923, 5.789341, 13.63561], [7.636044, -0.188275, 13.01471], [6.262697, 2.107818, 12.389944], [7.651585, 4.407626, 11.694364], [6.273335, 6.695288, 11.041956], [7.660402, 0.703704, 10.401332], [6.291981, 3.029459, 9.779908], [7.682734, 5.320354, 9.029155], [6.300756, 7.572479, 8.436807], [7.704108, 1.625192, 7.853333], [6.328484, 3.945311, 7.110865], [7.744126, 6.144684, 6.225593], [6.386943, 0.251234, 5.93374]]}, "relaxed_by_dft_angstrom": {"symbols": ["Pd", "Pd", "Pd", "Pd", "Pd", "Pd", "Pd", "Pd", "Pd", "Pd", "Pd", "Pd", "Pd", "Pd", "P", "Pd", "Pd", "Pd", "Pd", "Pd", "Pd", "Pd", "Pd", "Pd", "Pd", "Pd", "Pd", "Pd", "Pd", "Pd", "Pd", "Pd", "Pd", "Pd", "Pd", "Pd", "Pd", "Pd", "Pd", "Pd", "Pd", "Pd", "Pd", "Pd", "Pd", "Pd", "Pd", "Pd", "Pd", "Pd", "Pd", "Pd", "Pd", "Pd", "Pd", "Pd", "Pd", "Pd", "Pd", "Pd", "Pd", "Pd", "Pd", "Pd", "Pd", "Pd", "Pd", "Pd", "Pd", "Pd", "Pd", "Pd", "Pd", "Pd", "Pd", "Pd", "Pd", "Pd", "Pd", "Pd", "Pd", "Pd", "Pd", "Pd", "Pd", "Pd", "Pd", "Pd", "Pd", "Pd", "Pd", "Pd", "Pd", "Pd", "Pd", "Pd"], "cell": [[8.290332, 0.0, 0.0], [0.0, 8.290332, 0.0], [0.0, -0.829033, 21.45435]], "positions": [[0.70366, 4.912943, 16.17999], [2.054822, 0.827639, 17.343194], [0.671672, 3.076887, 17.964169], [2.058691, 5.451523, 18.489898], [0.673128, -0.577744, 19.202806], [2.042425, 1.74638, 19.932449], [0.666477, 4.082122, 20.548832], [2.037965, 6.383988, 21.153074], [0.652316, 1.217308, 0.4203], [2.036979, 3.552371, 1.101347], [0.624441, 5.861481, 1.736563], [2.016371, 8.196333, 2.344317], [0.674406, 2.215906, 3.020129], [1.718014, 4.728786, 4.001746], [0.096369, 6.439613, 3.972066], [2.178205, 2.455097, 5.310251], [2.089962, 7.176163, 15.622279], [0.703823, 1.22332, 15.023408], [2.09213, 3.474353, 14.353845], [0.72335, 5.795969, 13.623572], [2.103958, -0.185349, 13.01608], [0.72985, 2.115617, 12.379009], [2.119102, 4.402649, 11.706263], [0.74251, 6.702429, 11.005117], [2.118155, 0.709702, 10.41507], [0.757534, 3.035374, 9.755215], [2.143122, 5.312189, 9.074098], [0.748716, 7.600977, 8.317066], [2.128634, 1.598818, 7.835007], [0.802133, 3.945645, 7.109148], [2.189924, 6.200111, 6.445398], [0.90867, -0.011348, 5.005183], [3.461075, 4.911102, 16.182547], [4.827231, 0.821038, 17.336389], [3.437581, 3.071742, 17.956595], [4.825774, 5.465556, 18.458285], [3.430165, -0.576821, 19.167858], [4.814467, 1.72891, 19.911391], [3.427647, 4.066301, 20.511979], [4.799044, 6.367989, 21.096794], [3.415692, 1.213176, 0.366349], [4.799296, 3.503187, 1.043484], [3.376942, 5.830363, 1.638753], [4.76186, 8.13891, 2.264668], [3.421446, 2.1138, 3.011119], [4.543442, 4.460826, 3.662182], [3.34228, 6.834564, 4.137713], [4.963487, 2.501686, 5.31635], [4.854812, 7.169267, 15.623337], [3.464928, 1.225226, 15.03526], [4.858334, 3.472075, 14.363548], [3.485753, 5.78951, 13.640012], [4.873043, -0.186267, 13.033518], [3.490349, 2.109033, 12.404032], [4.883513, 4.392959, 11.721599], [3.50922, 6.692091, 11.060178], [4.896997, 0.713277, 10.455088], [3.513257, 3.010614, 9.785426], [4.908179, 5.288237, 9.092759], [3.525288, 7.588756, 8.49326], [4.935674, 1.631618, 7.891755], [3.552011, 3.917413, 7.13834], [4.910925, 6.180961, 6.463041], [3.599103, 0.278702, 5.974749], [6.235725, 4.913411, 16.178031], [7.59501, 0.818978, 17.341675], [6.201577, 3.069263, 17.94767], [7.594371, 5.457143, 18.483345], [6.205183, -0.580537, 19.177243], [7.575682, 1.732324, 19.92575], [6.193304, 4.067927, 20.488943], [7.573345, 6.380937, 21.162535], [6.195241, 1.177536, 0.394488], [7.55536, 3.517469, 1.04389], [6.12843, 5.817239, 1.593374], [7.594962, 8.140275, 2.465762], [6.16679, 2.066882, 3.004913], [7.30008, 4.410707, 3.690579], [6.025716, 6.73652, 4.122487], [7.747531, 2.430148, 5.341372], [7.619324, 7.175039, 15.613133], [6.233915, 1.225928, 15.033253], [7.623981, 3.476002, 14.35001], [6.251179, 5.791373, 13.630207], [7.635993, -0.184447, 13.005917], [6.262216, 2.11326, 12.398362], [7.649832, 4.408245, 11.698468], [6.2722, 6.692404, 11.033345], [7.660189, 0.710437, 10.405743], [6.291589, 3.03005, 9.779085], [7.68035, 5.32345, 9.031614], [6.299473, 7.576257, 8.440072], [7.707207, 1.620058, 7.852479], [6.327949, 3.948434, 7.117625], [7.744301, 6.15513, 6.227674], [6.385427, 0.256558, 5.930738]]}}, {"cell": "clean Σ5(100) twist boundary", "k_mesh": [4, 4, 2], "energy_eV": -698565.9906423743, "stress_GPa": [[2.1605, 0.0, -0.0], [0.0, 2.1605, -0.0], [-0.0, -0.0, -0.3227]], "total_site_moment_bohr_magnetons": 0.0, "start_made_by": "relaxation in the learned potential PET-OMat", "start_angstrom": {"symbols": ["Pd", "Pd", "Pd", "Pd", "Pd", "Pd", "Pd", "Pd", "Pd", "Pd", "Pd", "Pd", "Pd", "Pd", "Pd", "Pd", "Pd", "Pd", "Pd", "Pd", "Pd", "Pd", "Pd", "Pd", "Pd", "Pd", "Pd", "Pd", "Pd", "Pd", "Pd", "Pd", "Pd", "Pd", "Pd", "Pd", "Pd", "Pd", "Pd", "Pd", "Pd", "Pd", "Pd", "Pd", "Pd", "Pd", "Pd", "Pd", "Pd", "Pd", "Pd", "Pd", "Pd", "Pd", "Pd", "Pd", "Pd", "Pd", "Pd", "Pd", "Pd", "Pd", "Pd", "Pd", "Pd", "Pd", "Pd", "Pd", "Pd", "Pd", "Pd", "Pd", "Pd", "Pd", "Pd", "Pd", "Pd", "Pd", "Pd", "Pd", "Pd", "Pd", "Pd", "Pd", "Pd", "Pd", "Pd", "Pd", "Pd", "Pd", "Pd", "Pd", "Pd", "Pd", "Pd", "Pd", "Pd", "Pd", "Pd", "Pd"], "cell": [[8.290332, -2.763444, 0.0], [2.763444, 8.290332, 0.0], [0.0, 0.0, 20.149965]], "positions": [[8.56476, 2.975949, 16.29639], [3.108449, 2.921573, 16.29639], [2.983496, 5.668816, 16.29639], [0.290629, 0.087552, 16.29639], [8.57286, 0.150028, 16.052648], [9.954582, 4.295194, 18.255777], [4.441888, 4.322598, 18.193083], [7.218542, 1.517556, 18.193083], [1.636847, 1.545944, 18.193083], [1.650056, 4.267791, 18.193083], [0.291042, 0.158407, 0.010565], [8.57286, 0.150028, 0.010565], [8.564347, 2.905094, 0.010565], [3.037594, 2.921986, 0.010565], [3.054351, 5.668403, 0.010565], [1.636847, 1.545944, 1.978013], [1.650056, 4.267791, 1.978013], [9.954582, 4.295194, 1.915319], [4.441888, 4.322598, 1.978013], [7.218542, 1.517556, 1.978013], [3.108449, 2.921573, 3.874706], [2.983496, 5.668816, 3.874706], [5.817517, 2.850996, 3.874706], [8.57286, 0.150028, 4.118448], [8.56476, 2.975949, 3.874706], [8.25255, 2.039318, 13.949689], [2.171818, 3.233783, 13.949689], [9.954582, 4.295194, 14.193431], [6.683571, -0.170282, 13.949689], [0.602839, 1.024183, 13.949689], [1.945682, 5.154667, 12.052995], [4.146263, 3.435722, 12.052995], [6.331666, 1.813182, 12.052995], [8.57286, 0.150028, 11.990302], [8.050611, 4.013763, 12.052995], [6.626639, -0.1281, 10.085548], [0.560657, 0.967251, 10.085548], [8.294732, 2.09625, 10.085548], [2.22875, 3.191601, 10.085548], [9.954582, 4.295194, 10.085548], [8.57286, 0.150028, 8.180794], [2.523723, 1.250319, 8.118101], [1.945682, 5.154667, 8.118101], [4.146263, 3.435722, 8.118101], [6.331666, 1.813182, 8.118101], [2.171818, 3.233783, 6.221407], [9.954582, 4.295194, 5.977665], [6.683571, -0.170282, 6.221407], [0.602839, 1.024183, 6.221407], [8.25255, 2.039318, 6.221407], [3.037872, 0.212505, 16.29639], [8.635337, 5.685017, 16.29639], [5.74694, 0.141928, 16.29639], [5.817517, 2.850996, 16.29639], [5.809416, 5.676916, 16.052648], [4.427694, 1.53175, 18.255777], [7.205332, -1.20429, 18.193083], [4.455098, 7.044445, 18.193083], [7.163735, 4.309388, 18.193083], [4.4135, -1.259097, 18.193083], [5.81793, 2.921851, 0.010565], [5.809416, 5.676916, 0.010565], [3.037459, 0.14165, 0.010565], [8.564482, 5.68543, 0.010565], [5.817795, 0.141515, 0.010565], [7.163735, 4.309388, 1.978013], [4.4135, -1.259097, 1.978013], [4.427694, 1.53175, 1.915319], [7.205332, -1.20429, 1.978013], [4.455098, 7.044445, 1.978013], [8.635337, 5.685017, 3.874706], [5.74694, 0.141928, 3.874706], [0.290629, 0.087552, 3.874706], [5.809416, 5.676916, 4.118448], [3.037872, 0.212505, 3.874706], [2.725662, -0.724126, 13.949689], [7.698706, 5.997227, 13.949689], [4.427694, 1.53175, 14.193431], [3.920127, 5.356606, 13.949689], [6.129727, 3.787627, 13.949689], [4.709126, -0.372221, 12.052995], [6.909707, -2.091166, 12.052995], [3.568222, 7.34007, 12.052995], [5.809416, 5.676916, 11.990302], [2.523723, 1.250319, 12.052995], [3.863195, 5.398788, 10.085548], [6.087545, 3.730695, 10.085548], [2.767844, -0.667194, 10.085548], [7.755638, 5.955045, 10.085548], [4.427694, 1.53175, 10.085548], [5.809416, 5.676916, 8.180794], [8.050611, 4.013763, 8.118101], [4.709126, -0.372221, 8.118101], [6.909707, -2.091166, 8.118101], [3.568222, 7.34007, 8.118101], [7.698706, 5.997227, 6.221407], [4.427694, 1.53175, 5.977665], [3.920127, 5.356606, 6.221407], [6.129727, 3.787627, 6.221407], [2.725662, -0.724126, 6.221407]]}, "relaxed_by_dft_angstrom": {"symbols": ["Pd", "Pd", "Pd", "Pd", "Pd", "Pd", "Pd", "Pd", "Pd", "Pd", "Pd", "Pd", "Pd", "Pd", "Pd", "Pd", "Pd", "Pd", "Pd", "Pd", "Pd", "Pd", "Pd", "Pd", "Pd", "Pd", "Pd", "Pd", "Pd", "Pd", "Pd", "Pd", "Pd", "Pd", "Pd", "Pd", "Pd", "Pd", "Pd", "Pd", "Pd", "Pd", "Pd", "Pd", "Pd", "Pd", "Pd", "Pd", "Pd", "Pd", "Pd", "Pd", "Pd", "Pd", "Pd", "Pd", "Pd", "Pd", "Pd", "Pd", "Pd", "Pd", "Pd", "Pd", "Pd", "Pd", "Pd", "Pd", "Pd", "Pd", "Pd", "Pd", "Pd", "Pd", "Pd", "Pd", "Pd", "Pd", "Pd", "Pd", "Pd", "Pd", "Pd", "Pd", "Pd", "Pd", "Pd", "Pd", "Pd", "Pd", "Pd", "Pd", "Pd", "Pd", "Pd", "Pd", "Pd", "Pd", "Pd", "Pd"], "cell": [[8.290332, -2.763444, 0.0], [2.763444, 8.290332, 0.0], [0.0, 0.0, 20.149965]], "positions": [[8.561936, 2.984952, 16.293233], [3.117452, 2.924397, 16.293233], [2.974493, 5.665992, 16.293233], [0.293453, 0.078549, 16.293233], [8.57286, 0.150028, 16.050389], [9.954582, 4.295194, 18.257148], [4.439693, 4.324836, 18.194437], [7.22078, 1.519752, 18.194437], [1.634609, 1.543749, 18.194437], [1.652252, 4.265553, 18.194437], [0.287101, 0.160391, 0.010565], [8.57286, 0.150028, 0.010565], [8.568288, 2.90311, 0.010565], [3.03561, 2.918045, 0.010565], [3.056334, 5.672344, 0.010565], [1.634609, 1.543749, 1.976659], [1.652252, 4.265553, 1.976659], [9.954582, 4.295194, 1.913948], [4.439693, 4.324836, 1.976659], [7.22078, 1.519752, 1.976659], [3.117452, 2.924397, 3.877863], [2.974493, 5.665992, 3.877863], [5.820341, 2.841993, 3.877863], [8.57286, 0.150028, 4.120707], [8.561936, 2.984952, 3.877863], [8.244889, 2.03381, 13.952845], [2.16631, 3.241444, 13.952845], [9.954582, 4.295194, 14.19569], [6.689079, -0.177943, 13.952845], [0.6105, 1.029691, 13.952845], [1.948781, 5.15514, 12.051642], [4.143164, 3.435249, 12.051642], [6.331193, 1.816281, 12.051642], [8.57286, 0.150028, 11.988931], [8.051084, 4.010664, 12.051642], [6.627417, -0.123757, 10.085548], [0.556313, 0.968029, 10.085548], [8.299075, 2.095472, 10.085548], [2.227972, 3.187257, 10.085548], [9.954582, 4.295194, 10.085548], [8.57286, 0.150028, 8.182165], [2.524196, 1.24722, 8.119454], [1.948781, 5.15514, 8.119454], [4.143164, 3.435249, 8.119454], [6.331193, 1.816281, 8.119454], [2.16631, 3.241444, 6.21825], [9.954582, 4.295194, 5.975406], [6.689079, -0.177943, 6.21825], [0.6105, 1.029691, 6.21825], [8.244889, 2.03381, 6.21825], [3.035048, 0.221508, 16.293233], [8.64434, 5.687841, 16.293233], [5.737937, 0.139104, 16.293233], [5.820341, 2.841993, 16.293233], [5.809416, 5.676916, 16.050389], [4.427694, 1.53175, 18.257148], [7.203137, -1.202052, 18.194437], [4.457336, 7.04664, 18.194437], [7.161497, 4.307193, 18.194437], [4.415696, -1.261335, 18.194437], [5.813989, 2.923835, 0.010565], [5.809416, 5.676916, 0.010565], [3.0414, 0.139666, 0.010565], [8.562498, 5.681489, 0.010565], [5.819778, 0.145456, 0.010565], [7.161497, 4.307193, 1.976659], [4.415696, -1.261335, 1.976659], [4.427694, 1.53175, 1.913948], [7.203137, -1.202052, 1.976659], [4.457336, 7.04664, 1.976659], [8.64434, 5.687841, 3.877863], [5.737937, 0.139104, 3.877863], [0.293453, 0.078549, 3.877863], [5.809416, 5.676916, 4.120707], [3.035048, 0.221508, 3.877863], [2.718001, -0.729634, 13.952845], [7.693198, 6.004888, 13.952845], [4.427694, 1.53175, 14.19569], [3.925635, 5.348945, 13.952845], [6.137388, 3.793135, 13.952845], [4.712225, -0.371748, 12.051642], [6.906608, -2.091639, 12.051642], [3.567749, 7.343169, 12.051642], [5.809416, 5.676916, 11.988931], [2.524196, 1.24722, 12.051642], [3.863973, 5.403131, 10.085548], [6.083201, 3.731473, 10.085548], [2.772187, -0.667972, 10.085548], [7.75486, 5.950701, 10.085548], [4.427694, 1.53175, 10.085548], [5.809416, 5.676916, 8.182165], [8.051084, 4.010664, 8.119454], [4.712225, -0.371748, 8.119454], [6.906608, -2.091639, 8.119454], [3.567749, 7.343169, 8.119454], [7.693198, 6.004888, 6.21825], [4.427694, 1.53175, 5.975406], [3.925635, 5.348945, 6.21825], [6.137388, 3.793135, 6.21825], [2.718001, -0.729634, 6.21825]]}}, {"cell": "Σ5(100) twist boundary with one P", "site": "interstitial, with like sites only 2.64 Å apart, 8 neighbours at 2.29–2.40 Å and the next at 3.12", "energy_from_the_grain_eV": -1.492, "k_mesh": [4, 4, 2], "energy_eV": -699328.0574634442, "stress_GPa": [[0.9588, -0.0088, 0.4558], [-0.0088, 0.9354, -0.1519], [0.4558, -0.1519, -1.8478]], "total_site_moment_bohr_magnetons": 0.0, "start_made_by": "relaxation in the learned potential PET-OMat", "start_angstrom": {"symbols": ["Pd", "Pd", "Pd", "Pd", "Pd", "Pd", "Pd", "Pd", "Pd", "Pd", "Pd", "Pd", "Pd", "Pd", "Pd", "Pd", "Pd", "Pd", "Pd", "Pd", "Pd", "Pd", "Pd", "Pd", "Pd", "Pd", "Pd", "Pd", "Pd", "Pd", "Pd", "Pd", "Pd", "Pd", "Pd", "Pd", "Pd", "Pd", "Pd", "Pd", "Pd", "Pd", "Pd", "Pd", "Pd", "Pd", "Pd", "Pd", "Pd", "Pd", "Pd", "Pd", "Pd", "Pd", "Pd", "Pd", "Pd", "Pd", "Pd", "Pd", "Pd", "Pd", "Pd", "Pd", "Pd", "Pd", "Pd", "Pd", "Pd", "Pd", "Pd", "Pd", "Pd", "Pd", "Pd", "Pd", "Pd", "Pd", "Pd", "Pd", "Pd", "Pd", "Pd", "Pd", "Pd", "Pd", "Pd", "Pd", "Pd", "Pd", "Pd", "Pd", "Pd", "Pd", "Pd", "Pd", "Pd", "Pd", "Pd", "Pd", "P"], "cell": [[8.290332, -2.763444, 0.0], [2.763444, 8.290332, 0.0], [0.0, 0.0, 20.149965]], "positions": [[8.276259, 3.10619, 16.256483], [2.774194, 3.029977, 16.362443], [2.767149, 5.72087, 16.240526], [-0.056443, 0.182905, 16.280623], [8.356939, 0.224762, 16.177532], [9.69326, 4.367038, 18.257871], [4.142931, 4.442264, 18.25181], [6.916883, 1.622465, 18.230471], [1.352449, 1.616164, 18.234139], [1.370908, 4.391947, 18.234627], [0.015143, 0.240852, 0.037289], [8.295045, 0.248145, 0.027502], [8.294094, 2.999892, 0.029361], [2.756585, 3.012718, 0.036605], [2.776482, 5.784175, 0.043105], [1.376571, 1.61797, 1.970542], [1.369706, 4.385458, 1.985153], [9.698255, 4.368873, 1.944311], [4.169259, 4.42048, 1.967391], [6.949467, 1.61666, 2.00276], [2.840623, 3.01621, 3.816077], [2.768049, 5.714731, 3.925898], [5.502925, 2.94112, 3.878348], [8.39928, 0.230312, 4.042469], [8.273104, 3.111823, 3.951491], [8.676296, 1.955699, 13.887633], [2.496111, 3.122671, 13.869909], [10.185209, 4.288333, 14.082488], [6.919069, -0.330624, 13.94596], [0.958567, 0.94268, 14.017106], [2.248494, 5.073743, 11.980542], [4.435922, 3.370275, 11.997725], [6.627785, 1.71883, 12.001881], [8.859008, 0.034653, 11.957771], [8.319222, 3.933128, 11.977205], [6.903376, -0.213956, 10.05677], [0.8273, 0.873335, 10.044723], [8.57084, 1.996594, 10.056025], [2.499843, 3.098298, 10.045782], [10.239079, 4.212673, 10.041736], [8.811039, 0.05744, 8.147125], [2.767006, 1.154492, 8.111843], [2.214361, 5.072113, 8.114994], [4.432991, 3.364363, 8.097232], [6.598235, 1.733737, 8.079625], [2.434707, 3.151514, 6.266308], [10.127675, 4.257614, 6.038572], [6.872585, -0.255876, 6.159769], [0.906929, 0.968282, 6.130228], [8.550145, 1.92538, 6.204037], [2.696234, 0.363457, 16.215245], [8.337001, 5.76587, 16.358175], [5.454184, 0.15767, 16.286391], [5.420196, 3.041066, 16.344718], [5.612645, 5.81252, 16.149863], [4.121398, 1.613856, 18.274581], [6.914205, -1.130922, 18.246757], [4.164889, 7.156982, 18.188441], [6.892312, 4.408764, 18.255147], [4.113198, -1.135496, 18.226489], [5.529097, 3.010509, 0.026361], [5.524153, 5.784315, 0.04065], [2.75964, 0.229221, 0.037663], [8.292574, 5.771263, 0.035247], [5.536737, 0.24159, 0.025616], [6.902174, 4.37818, 1.96473], [4.139199, -1.142904, 1.987281], [4.173445, 1.603305, 1.935261], [6.93534, -1.104616, 1.962757], [4.190138, 7.144384, 2.020336], [8.368928, 5.778655, 3.81647], [5.53622, 0.189578, 3.922616], [-0.023917, 0.181158, 3.881949], [5.640241, 5.753426, 4.043814], [2.752906, 0.352955, 3.952158], [3.052378, -0.85337, 13.951729], [7.977733, 5.885625, 13.874176], [4.637119, 1.464702, 14.05482], [4.116285, 5.271159, 13.991825], [6.430519, 3.721437, 13.975868], [4.977895, -0.485485, 11.985595], [7.215956, -2.169749, 12.005863], [3.859758, 7.258692, 12.043911], [6.053428, 5.580315, 11.974481], [2.78522, 1.138574, 11.998213], [4.1468, 5.327403, 10.039281], [6.352472, 3.6471, 10.053025], [3.029878, -0.76406, 10.045097], [8.01651, 5.863283, 10.047139], [4.700664, 1.446272, 10.054884], [6.050532, 5.584781, 8.138075], [8.292982, 3.914578, 8.117655], [4.976771, -0.45176, 8.119629], [7.190711, -2.160075, 8.095104], [3.832, 7.263763, 8.062049], [7.959862, 5.915009, 6.265915], [4.606575, 1.494547, 6.039917], [4.111881, 5.266788, 6.156487], [6.436423, 3.72405, 6.130894], [3.02531, -0.835252, 6.200437], [6.77205, 1.669796, 15.116176]]}, "relaxed_by_dft_angstrom": {"symbols": ["Pd", "Pd", "Pd", "Pd", "Pd", "Pd", "Pd", "Pd", "Pd", "Pd", "Pd", "Pd", "Pd", "Pd", "Pd", "Pd", "Pd", "Pd", "Pd", "Pd", "Pd", "Pd", "Pd", "Pd", "Pd", "Pd", "Pd", "Pd", "Pd", "Pd", "Pd", "Pd", "Pd", "Pd", "Pd", "Pd", "Pd", "Pd", "Pd", "Pd", "Pd", "Pd", "Pd", "Pd", "Pd", "Pd", "Pd", "Pd", "Pd", "Pd", "Pd", "Pd", "Pd", "Pd", "Pd", "Pd", "Pd", "Pd", "Pd", "Pd", "Pd", "Pd", "Pd", "Pd", "Pd", "Pd", "Pd", "Pd", "Pd", "Pd", "Pd", "Pd", "Pd", "Pd", "Pd", "Pd", "Pd", "Pd", "Pd", "Pd", "Pd", "Pd", "Pd", "Pd", "Pd", "Pd", "Pd", "Pd", "Pd", "Pd", "Pd", "Pd", "Pd", "Pd", "Pd", "Pd", "Pd", "Pd", "Pd", "Pd", "P"], "cell": [[8.290332, -2.763444, 0.0], [2.763444, 8.290332, 0.0], [0.0, 0.0, 20.149965]], "positions": [[8.289197, 3.088654, 16.267431], [2.778566, 3.027891, 16.366783], [2.772865, 5.722263, 16.242452], [-0.071467, 0.197071, 16.276757], [8.361889, 0.221982, 16.181591], [9.695794, 4.367811, 18.259792], [4.151003, 4.441421, 18.255084], [6.919845, 1.616588, 18.235817], [1.354415, 1.617437, 18.23555], [1.379543, 4.394507, 18.240193], [0.02032, 0.236954, 0.038992], [8.297502, 0.246324, 0.029191], [8.294418, 3.000201, 0.030671], [2.761678, 3.016578, 0.0383], [2.779481, 5.782394, 0.045241], [1.379014, 1.618957, 1.970166], [1.369575, 4.38797, 1.986584], [9.700854, 4.368649, 1.944333], [4.173422, 4.419526, 1.967511], [6.949361, 1.61247, 2.008093], [2.840546, 3.011828, 3.812895], [2.770589, 5.712398, 3.927255], [5.496649, 2.948703, 3.878728], [8.409421, 0.225058, 4.042108], [8.27272, 3.10587, 3.948373], [8.672078, 1.972126, 13.877102], [2.491363, 3.123625, 13.865568], [10.185521, 4.284816, 14.075934], [6.915959, -0.322726, 13.940835], [0.955574, 0.934868, 14.013145], [2.24153, 5.077912, 11.977267], [4.430551, 3.377505, 11.992158], [6.621889, 1.715907, 11.996534], [8.860054, 0.034155, 11.955369], [8.318583, 3.940699, 11.971012], [6.901332, -0.216163, 10.055771], [0.831936, 0.87289, 10.042351], [8.563814, 1.998209, 10.055882], [2.498085, 3.104443, 10.044086], [10.239346, 4.214651, 10.038621], [8.80897, 0.059336, 8.147096], [2.765643, 1.156747, 8.11222], [2.210459, 5.073847, 8.114875], [4.434603, 3.366295, 8.095802], [6.595805, 1.730321, 8.074293], [2.43214, 3.147963, 6.269491], [10.114614, 4.259659, 6.039885], [6.868997, -0.256025, 6.159227], [0.902907, 0.964341, 6.134386], [8.559715, 1.927681, 6.203658], [2.693942, 0.355412, 16.219206], [8.321559, 5.761809, 16.36505], [5.46141, 0.162124, 16.291516], [5.433426, 3.051676, 16.355249], [5.610285, 5.809894, 16.156417], [4.120262, 1.614086, 18.276982], [6.916791, -1.135952, 18.249979], [4.160889, 7.155992, 18.182647], [6.897366, 4.414438, 18.261339], [4.110071, -1.130177, 18.232313], [5.535686, 3.007585, 0.026505], [5.525126, 5.786057, 0.043765], [2.755666, 0.231647, 0.040035], [8.296899, 5.774803, 0.037651], [5.537049, 0.238598, 0.026615], [6.905564, 4.377958, 1.964724], [4.139589, -1.139949, 1.986332], [4.176238, 1.60358, 1.93529], [6.939294, -1.105222, 1.964957], [4.189824, 7.140572, 2.02889], [8.368932, 5.773921, 3.813328], [5.539, 0.187308, 3.923159], [-0.029568, 0.188585, 3.88375], [5.651916, 5.747225, 4.042501], [2.753759, 0.34739, 3.948], [3.072897, -0.851051, 13.955594], [7.987651, 5.873112, 13.867301], [4.631491, 1.465448, 14.05076], [4.112546, 5.275702, 13.989899], [6.409648, 3.71517, 13.96492], [4.972808, -0.487958, 11.982372], [7.221649, -2.16737, 12.000038], [3.862364, 7.2555, 12.049704], [6.051864, 5.582455, 11.97256], [2.78441, 1.140772, 11.996801], [4.143332, 5.327777, 10.037145], [6.352399, 3.64754, 10.051715], [3.023396, -0.764072, 10.043394], [8.015175, 5.86871, 10.044735], [4.697605, 1.44629, 10.053195], [6.048319, 5.586161, 8.138053], [8.290136, 3.916434, 8.117662], [4.973244, -0.449872, 8.117429], [7.192172, -2.157477, 8.096054], [3.829965, 7.260525, 8.053496], [7.957019, 5.911225, 6.269058], [4.595311, 1.496428, 6.040278], [4.108449, 5.266445, 6.155131], [6.433159, 3.719058, 6.134013], [3.034286, -0.8327, 6.198636], [6.770818, 1.6661, 15.116176]]}}, {"cell": "Σ5(100) twist boundary with one P", "site": "interstitial, with like sites only 2.28 Å apart, 6 neighbours at 2.22–2.34 Å and the next at 2.92", "energy_from_the_grain_eV": -1.064, "k_mesh": [4, 4, 2], "energy_eV": -699327.6464402536, "stress_GPa": [[0.5026, -0.0961, -0.0867], [-0.0961, 0.3257, -0.1578], [-0.0867, -0.1578, -1.604]], "total_site_moment_bohr_magnetons": 0.0, "start_made_by": "relaxation in the learned potential PET-OMat", "start_angstrom": {"symbols": ["Pd", "Pd", "Pd", "Pd", "Pd", "Pd", "Pd", "Pd", "Pd", "Pd", "Pd", "Pd", "Pd", "Pd", "Pd", "Pd", "Pd", "Pd", "Pd", "Pd", "Pd", "Pd", "Pd", "Pd", "Pd", "Pd", "Pd", "Pd", "Pd", "Pd", "Pd", "Pd", "Pd", "Pd", "Pd", "Pd", "Pd", "Pd", "Pd", "Pd", "Pd", "Pd", "Pd", "Pd", "Pd", "Pd", "Pd", "Pd", "Pd", "Pd", "Pd", "Pd", "Pd", "Pd", "Pd", "Pd", "Pd", "Pd", "Pd", "Pd", "Pd", "Pd", "Pd", "Pd", "Pd", "Pd", "Pd", "Pd", "Pd", "Pd", "Pd", "Pd", "Pd", "Pd", "Pd", "Pd", "Pd", "Pd", "Pd", "Pd", "Pd", "Pd", "Pd", "Pd", "Pd", "Pd", "Pd", "Pd", "Pd", "Pd", "Pd", "Pd", "Pd", "Pd", "Pd", "Pd", "Pd", "Pd", "Pd", "Pd", "P"], "cell": [[8.290332, -2.763444, 0.0], [2.763444, 8.290332, 0.0], [0.0, 0.0, 20.149965]], "positions": [[8.562741, 2.956594, 16.327935], [3.117737, 2.88723, 16.33385], [2.96772, 5.627446, 16.313005], [0.291289, 0.048601, 16.324949], [8.577233, 0.130783, 16.087544], [9.953757, 4.258876, 18.275477], [4.440591, 4.290795, 18.208768], [7.219883, 1.48342, 18.217601], [1.628933, 1.510494, 18.221729], [1.649753, 4.232364, 18.221803], [0.28365, 0.115107, 0.014248], [8.567885, 0.116357, 0.035848], [8.563846, 2.872757, 0.022963], [3.044214, 2.878046, 0.009877], [3.053544, 5.633644, 0.021077], [1.666798, 1.485977, 1.942996], [1.667195, 4.256459, 1.968896], [9.954943, 4.251643, 1.936616], [4.42974, 4.266254, 1.987301], [7.180522, 1.497408, 1.966177], [3.082073, 2.906649, 3.955328], [3.02861, 5.640587, 3.891083], [5.742048, 2.811501, 3.873401], [8.562985, 0.09546, 3.829216], [8.526353, 2.949074, 3.951087], [8.271925, 2.048234, 13.985331], [2.191075, 3.267244, 14.006592], [9.975822, 4.299913, 14.231023], [6.721236, -0.15975, 13.99714], [0.645785, 1.040063, 14.010446], [1.981392, 5.166481, 12.095727], [4.163914, 3.443413, 12.111901], [6.363295, 1.831972, 12.095789], [8.606241, 0.157852, 12.05631], [8.088555, 4.029351, 12.094538], [6.682767, -0.099071, 10.131379], [0.591745, 1.019933, 10.126428], [8.344698, 2.07332, 10.143845], [2.233063, 3.193586, 10.125641], [10.010206, 4.331381, 10.16777], [8.602388, 0.156084, 8.008269], [2.553635, 1.262863, 8.206236], [2.011832, 5.174019, 8.247092], [4.116454, 3.436849, 8.134818], [6.34271, 1.839607, 8.26412], [1.614103, 4.18947, 5.854174], [10.150679, 4.363649, 6.041503], [7.289327, -1.269638, 5.771235], [1.602325, 1.520714, 5.80557], [7.085191, 1.281472, 5.830049], [3.030968, 0.19556, 16.328779], [8.645764, 5.651337, 16.326645], [5.733438, 0.10117, 16.320207], [5.825321, 2.810242, 16.313058], [5.814624, 5.654049, 16.077744], [4.432413, 1.495602, 18.270249], [7.200613, -1.235568, 18.219706], [4.452155, 7.006185, 18.208648], [7.156701, 4.268613, 18.214001], [4.410223, -1.302688, 18.210791], [5.808023, 2.884052, 0.023109], [5.799524, 5.632507, 0.019032], [3.040367, 0.094822, 0.009656], [8.552812, 5.6348, 0.020498], [5.805703, 0.10318, 0.009962], [7.156286, 4.267609, 1.990649], [4.396433, -1.299734, 1.975301], [4.417874, 1.478913, 1.928751], [7.167869, -1.268168, 1.948414], [4.447694, 6.997041, 1.978328], [8.612956, 5.635191, 3.872204], [5.697468, 0.053398, 3.941878], [0.326713, 0.044578, 3.893789], [5.820323, 5.637306, 4.124789], [3.045424, 0.154416, 3.887272], [2.749675, -0.721503, 13.989317], [7.724563, 6.022693, 13.993162], [4.446599, 1.537818, 14.239136], [3.956851, 5.366841, 13.987769], [6.171575, 3.804382, 13.993207], [4.745227, -0.343826, 12.109578], [6.941427, -2.064248, 12.10249], [3.602394, 7.368482, 12.106238], [5.84348, 5.694899, 12.042657], [2.547931, 1.26702, 12.10515], [3.901633, 5.407104, 10.157049], [6.108014, 3.754692, 10.168909], [2.802019, -0.648983, 10.152395], [7.785858, 5.991747, 10.149202], [4.444212, 1.548951, 10.152694], [5.828838, 5.692204, 8.278518], [8.093084, 4.015976, 8.236844], [4.797839, -0.347122, 8.136649], [6.956649, -2.042409, 8.221414], [3.617678, 7.415663, 8.167977], [7.696273, 5.988171, 6.285537], [4.36065, 1.54304, 6.043262], [4.010406, 5.388491, 6.283784], [6.123574, 3.805055, 6.262598], [2.803845, -0.773652, 6.288585], [8.333832, 3.103149, 6.211883]]}, "relaxed_by_dft_angstrom": {"symbols": ["Pd", "Pd", "Pd", "Pd", "Pd", "Pd", "Pd", "Pd", "Pd", "Pd", "Pd", "Pd", "Pd", "Pd", "Pd", "Pd", "Pd", "Pd", "Pd", "Pd", "Pd", "Pd", "Pd", "Pd", "Pd", "Pd", "Pd", "Pd", "Pd", "Pd", "Pd", "Pd", "Pd", "Pd", "Pd", "Pd", "Pd", "Pd", "Pd", "Pd", "Pd", "Pd", "Pd", "Pd", "Pd", "Pd", "Pd", "Pd", "Pd", "Pd", "Pd", "Pd", "Pd", "Pd", "Pd", "Pd", "Pd", "Pd", "Pd", "Pd", "Pd", "Pd", "Pd", "Pd", "Pd", "Pd", "Pd", "Pd", "Pd", "Pd", "Pd", "Pd", "Pd", "Pd", "Pd", "Pd", "Pd", "Pd", "Pd", "Pd", "Pd", "Pd", "Pd", "Pd", "Pd", "Pd", "Pd", "Pd", "Pd", "Pd", "Pd", "Pd", "Pd", "Pd", "Pd", "Pd", "Pd", "Pd", "Pd", "Pd", "P"], "cell": [[8.290332, -2.763444, 0.0], [2.763444, 8.290332, 0.0], [0.0, 0.0, 20.149965]], "positions": [[8.564471, 2.959271, 16.329098], [3.119787, 2.885316, 16.33484], [2.968039, 5.626877, 16.314349], [0.291132, 0.047796, 16.324833], [8.577484, 0.13396, 16.092121], [9.953296, 4.259855, 18.274577], [4.44321, 4.288689, 18.209694], [7.220211, 1.483542, 18.215807], [1.629811, 1.510041, 18.220277], [1.651, 4.233205, 18.220741], [0.286298, 0.112392, 0.012423], [8.569479, 0.115873, 0.031261], [8.56057, 2.876105, 0.021926], [3.048782, 2.87818, 0.007177], [3.0524, 5.630715, 0.020873], [1.669652, 1.487748, 1.938229], [1.665856, 4.258218, 1.95801], [9.958336, 4.251109, 1.932742], [4.432122, 4.264183, 1.98967], [7.177776, 1.489922, 1.959402], [3.066901, 2.910235, 3.947438], [3.032206, 5.64448, 3.884865], [5.737686, 2.816124, 3.871752], [8.569011, 0.089416, 3.824209], [8.532398, 2.923033, 3.930368], [8.271702, 2.045502, 13.988577], [2.186466, 3.265316, 14.009874], [9.973609, 4.299617, 14.229783], [6.719536, -0.15618, 13.997005], [0.639828, 1.043412, 14.011127], [1.977432, 5.163933, 12.097502], [4.163933, 3.441565, 12.117587], [6.363977, 1.831191, 12.095823], [8.603269, 0.158712, 12.052857], [8.089421, 4.028083, 12.097706], [6.678324, -0.102311, 10.129309], [0.593549, 1.020174, 10.123426], [8.340358, 2.070806, 10.138733], [2.232625, 3.197952, 10.127002], [10.009636, 4.329965, 10.16971], [8.602404, 0.144479, 8.001868], [2.566367, 1.261594, 8.211537], [2.01693, 5.179737, 8.249655], [4.114178, 3.447381, 8.140396], [6.332685, 1.841639, 8.26296], [1.615343, 4.194835, 5.863186], [10.149525, 4.367395, 6.048969], [7.293049, -1.254631, 5.786658], [1.603058, 1.523867, 5.816492], [7.088159, 1.290877, 5.83404], [3.031599, 0.193636, 16.329206], [8.642934, 5.650488, 16.3265], [5.731034, 0.100671, 16.31971], [5.827058, 2.81083, 16.313478], [5.814338, 5.655994, 16.077972], [4.43313, 1.493432, 18.268769], [7.200505, -1.236537, 18.216903], [4.450194, 7.004127, 18.209999], [7.156709, 4.271263, 18.214921], [4.40702, -1.301692, 18.211327], [5.810329, 2.882329, 0.022665], [5.79854, 5.632345, 0.02198], [3.03912, 0.094591, 0.01263], [8.552399, 5.635712, 0.019656], [5.80478, 0.099461, 0.006518], [7.154809, 4.268569, 1.992988], [4.397347, -1.300199, 1.977491], [4.422351, 1.480043, 1.928816], [7.172057, -1.273869, 1.94446], [4.447542, 6.993569, 1.983545], [8.614913, 5.620094, 3.866298], [5.716738, 0.045433, 3.935837], [0.329915, 0.05698, 3.894039], [5.823983, 5.639103, 4.130824], [3.054192, 0.156384, 3.875189], [2.742578, -0.721539, 13.989973], [7.722521, 6.026952, 13.994236], [4.44369, 1.537913, 14.23914], [3.952752, 5.364326, 13.989155], [6.172549, 3.8046, 13.994691], [4.741488, -0.341305, 12.113231], [6.941045, -2.063187, 12.101939], [3.59828, 7.367314, 12.110047], [5.842681, 5.692659, 12.046594], [2.54315, 1.2698, 12.104457], [3.900616, 5.408713, 10.164698], [6.107907, 3.754682, 10.173207], [2.800732, -0.650638, 10.157057], [7.784574, 5.988398, 10.158413], [4.443396, 1.549568, 10.158115], [5.828496, 5.694076, 8.279952], [8.089647, 4.009673, 8.233224], [4.796927, -0.354003, 8.138201], [6.949359, -2.055945, 8.226699], [3.627174, 7.42157, 8.163911], [7.708782, 5.973833, 6.285284], [4.3631, 1.548144, 6.042855], [4.005124, 5.407247, 6.284128], [6.102903, 3.800071, 6.273192], [2.828317, -0.766648, 6.282707], [8.321619, 3.121359, 6.185874]]}}, {"cell": "Σ5(100) twist boundary with one P", "site": "in place of one Pd, with the grains slid, 9 neighbours at 2.33–2.49 Å and the next at 3.52", "energy_from_the_grain_eV": -0.976, "k_mesh": [4, 4, 2], "energy_eV": -692341.8674603895, "stress_GPa": [[2.7042, 0.0004, 0.0642], [0.0004, 2.7099, 0.0454], [0.0642, 0.0454, -0.0279]], "total_site_moment_bohr_magnetons": 0.0, "start_made_by": "relaxation in the learned potential PET-OMat", "start_angstrom": {"symbols": ["Pd", "Pd", "Pd", "Pd", "Pd", "Pd", "Pd", "Pd", "Pd", "Pd", "Pd", "Pd", "Pd", "Pd", "Pd", "Pd", "Pd", "Pd", "Pd", "Pd", "Pd", "Pd", "Pd", "Pd", "Pd", "Pd", "Pd", "Pd", "Pd", "Pd", "Pd", "Pd", "Pd", "Pd", "Pd", "Pd", "Pd", "Pd", "Pd", "Pd", "Pd", "Pd", "Pd", "Pd", "Pd", "Pd", "Pd", "Pd", "Pd", "Pd", "Pd", "P", "Pd", "Pd", "Pd", "Pd", "Pd", "Pd", "Pd", "Pd", "Pd", "Pd", "Pd", "Pd", "Pd", "Pd", "Pd", "Pd", "Pd", "Pd", "Pd", "Pd", "Pd", "Pd", "Pd", "Pd", "Pd", "Pd", "Pd", "Pd", "Pd", "Pd", "Pd", "Pd", "Pd", "Pd", "Pd", "Pd", "Pd", "Pd", "Pd", "Pd", "Pd", "Pd", "Pd", "Pd", "Pd", "Pd", "Pd", "Pd"], "cell": [[8.290332, -2.763444, 0.0], [2.763444, 8.290332, 0.0], [0.0, 0.0, 20.149965]], "positions": [[8.220749, 3.468999, 16.096182], [2.662031, 3.08625, 16.365726], [2.73805, 5.768916, 16.223165], [-0.536698, 0.34323, 16.095371], [8.24783, 0.392876, 16.209483], [9.582622, 4.479622, 18.227337], [4.090418, 4.479246, 18.177996], [6.797897, 1.687032, 18.095392], [1.209849, 1.664709, 18.169195], [1.245895, 4.507751, 18.172847], [-0.097103, 0.308957, 0.015465], [8.177264, 0.326875, -0.019017], [8.182571, 3.05282, 0.01516], [2.650918, 3.067635, -0.033762], [2.67474, 5.844164, -0.019149], [1.26336, 1.680929, 1.950088], [1.265216, 4.460035, 1.947624], [9.594129, 4.429775, 1.954016], [4.045543, 4.465011, 1.941281], [6.807871, 1.696403, 2.001101], [2.668086, 3.085162, 3.819531], [2.678105, 5.761364, 3.937109], [5.340969, 3.033456, 3.946045], [8.260041, 0.330904, 3.9584], [8.166813, 3.163799, 3.969627], [8.730885, 1.885789, 14.029477], [2.601827, 3.044542, 13.878794], [10.33831, 4.147977, 13.996887], [7.05233, -0.293509, 13.995638], [1.019481, 0.873475, 14.031433], [2.331132, 4.992158, 12.023074], [4.564511, 3.327727, 12.025274], [6.755961, 1.660855, 12.073075], [8.952159, -0.013018, 12.017494], [8.404613, 3.883855, 12.088719], [7.021879, -0.282699, 10.11197], [0.948676, 0.808759, 10.097978], [8.678438, 1.933277, 10.097594], [2.612983, 3.034939, 10.086302], [10.341986, 4.154775, 10.110781], [8.933045, -0.005821, 8.164053], [2.89316, 1.070282, 8.163598], [2.33647, 5.004031, 8.157054], [4.570128, 3.31681, 8.15677], [6.748787, 1.655599, 8.1097], [2.592432, 3.04568, 6.308514], [10.289492, 4.208188, 6.138415], [6.97811, -0.339108, 6.139926], [1.027702, 0.875416, 6.168627], [8.719743, 1.864644, 6.170936], [2.559131, 0.399829, 16.199441], [8.168489, 5.828598, 16.696538], [5.357929, -0.105462, 16.107804], [5.339349, 2.957778, 16.21363], [5.789041, 5.782301, 16.10714], [4.05405, 1.628152, 18.17497], [6.766381, -1.050206, 18.231055], [4.038211, 7.226563, 18.095027], [6.823238, 4.422787, 18.222743], [4.009208, -1.108266, 18.226102], [5.418722, 3.053165, -0.018803], [5.402368, 5.836098, 0.016002], [2.637697, 0.302316, -0.018841], [8.177076, 5.829574, 0.0683], [5.419417, 0.326423, 0.016692], [6.777648, 4.419446, 1.960128], [4.003952, -1.054076, 1.958497], [4.042601, 1.679544, 1.94428], [6.822467, -1.037521, 1.951959], [4.043798, 7.224392, 2.001055], [8.195132, 5.847719, 3.797544], [5.433955, 0.238718, 3.937158], [-0.181364, 0.277554, 3.946585], [5.491751, 5.849728, 3.957876], [2.632114, 0.405436, 3.969459], [3.17311, -0.837088, 13.989473], [8.138197, 5.822734, 14.361698], [4.777501, 1.436345, 14.047331], [4.234223, 5.190976, 14.046382], [6.506533, 3.615074, 13.991584], [5.123462, -0.570363, 12.098154], [7.291891, -2.227965, 12.094666], [3.995073, 7.183574, 12.072845], [6.225159, 5.542232, 12.092765], [2.90663, 1.082545, 12.019463], [4.271994, 5.270553, 10.098782], [6.486949, 3.600477, 10.110468], [3.179425, -0.8432, 10.111038], [8.139278, 5.798906, 10.103815], [4.841664, 1.379047, 10.09907], [6.178807, 5.530821, 8.155239], [8.410213, 3.842921, 8.155495], [5.109253, -0.53181, 8.148909], [7.324571, -2.219425, 8.149168], [3.985817, 7.182586, 8.109506], [8.119432, 5.809202, 6.285569], [4.763574, 1.447417, 6.144041], [4.211808, 5.189161, 6.145726], [6.551842, 3.639603, 6.162692], [3.19393, -0.895834, 6.164686]]}, "relaxed_by_dft_angstrom": {"symbols": ["Pd", "Pd", "Pd", "Pd", "Pd", "Pd", "Pd", "Pd", "Pd", "Pd", "Pd", "Pd", "Pd", "Pd", "Pd", "Pd", "Pd", "Pd", "Pd", "Pd", "Pd", "Pd", "Pd", "Pd", "Pd", "Pd", "Pd", "Pd", "Pd", "Pd", "Pd", "Pd", "Pd", "Pd", "Pd", "Pd", "Pd", "Pd", "Pd", "Pd", "Pd", "Pd", "Pd", "Pd", "Pd", "Pd", "Pd", "Pd", "Pd", "Pd", "Pd", "P", "Pd", "Pd", "Pd", "Pd", "Pd", "Pd", "Pd", "Pd", "Pd", "Pd", "Pd", "Pd", "Pd", "Pd", "Pd", "Pd", "Pd", "Pd", "Pd", "Pd", "Pd", "Pd", "Pd", "Pd", "Pd", "Pd", "Pd", "Pd", "Pd", "Pd", "Pd", "Pd", "Pd", "Pd", "Pd", "Pd", "Pd", "Pd", "Pd", "Pd", "Pd", "Pd", "Pd", "Pd", "Pd", "Pd", "Pd", "Pd"], "cell": [[8.290332, -2.763444, 0.0], [2.763444, 8.290332, 0.0], [0.0, 0.0, 20.149965]], "positions": [[8.22285, 3.443412, 16.109549], [2.656464, 3.082483, 16.369219], [2.742895, 5.760249, 16.216211], [-0.520026, 0.347246, 16.111006], [8.263176, 0.380512, 16.200604], [9.58143, 4.477038, 18.222498], [4.091889, 4.478319, 18.179741], [6.798593, 1.683446, 18.086978], [1.215391, 1.666831, 18.172107], [1.243277, 4.508071, 18.173846], [-0.094931, 0.308941, 0.012039], [8.175397, 0.331976, -0.018665], [8.180576, 3.056897, 0.011736], [2.653428, 3.072281, -0.031627], [2.677643, 5.841745, -0.018949], [1.261697, 1.682525, 1.949995], [1.262094, 4.465866, 1.948156], [9.596185, 4.431485, 1.950654], [4.05139, 4.46255, 1.941726], [6.804717, 1.692186, 2.00614], [2.659315, 3.081725, 3.814233], [2.685127, 5.759641, 3.939518], [5.333996, 3.041634, 3.946421], [8.264233, 0.32474, 3.959518], [8.1718, 3.160059, 3.965953], [8.744751, 1.900123, 14.0254], [2.603541, 3.03638, 13.875891], [10.333283, 4.161206, 13.9954], [7.032473, -0.284516, 13.992458], [1.002496, 0.876637, 14.02842], [2.325588, 4.995904, 12.026688], [4.569264, 3.328888, 12.029571], [6.754465, 1.659733, 12.078381], [8.94661, -0.011968, 12.021011], [8.40486, 3.89091, 12.085877], [7.021334, -0.286037, 10.111792], [0.954679, 0.807217, 10.10081], [8.670289, 1.93276, 10.100779], [2.612351, 3.040131, 10.088381], [10.341346, 4.153966, 10.110721], [8.933256, -0.005906, 8.163727], [2.893518, 1.073509, 8.163835], [2.331561, 5.004104, 8.157441], [4.574173, 3.31892, 8.157762], [6.750371, 1.652785, 8.104705], [2.599504, 3.036373, 6.311347], [10.28493, 4.210816, 6.14259], [6.972119, -0.338932, 6.143995], [1.022855, 0.874765, 6.168435], [8.73641, 1.870447, 6.169379], [2.568254, 0.402067, 16.1935], [8.160474, 5.828068, 16.693445], [5.373092, -0.07967, 16.123926], [5.328824, 2.970726, 16.20951], [5.770205, 5.782689, 16.120342], [4.055997, 1.630248, 18.177644], [6.771616, -1.05533, 18.225285], [4.034474, 7.225292, 18.087228], [6.825486, 4.425895, 18.217566], [4.008335, -1.105059, 18.218767], [5.425463, 3.045547, -0.018474], [5.404752, 5.834558, 0.011496], [2.628898, 0.302229, -0.01851], [8.179437, 5.833364, 0.063312], [5.415481, 0.318797, 0.011554], [6.781362, 4.419555, 1.956161], [3.999563, -1.053918, 1.95495], [4.043184, 1.675343, 1.944157], [6.822402, -1.038687, 1.948713], [4.041216, 7.220584, 2.006122], [8.186126, 5.843958, 3.795602], [5.438572, 0.23165, 3.938827], [-0.192968, 0.287925, 3.946397], [5.501243, 5.841756, 3.958028], [2.635434, 0.397433, 3.966999], [3.181537, -0.842131, 13.988625], [8.144653, 5.815842, 14.3633], [4.76728, 1.431271, 14.04452], [4.232634, 5.192515, 14.04077], [6.507951, 3.615858, 13.990857], [5.115933, -0.570639, 12.094591], [7.292342, -2.223392, 12.091117], [3.993145, 7.181318, 12.077923], [6.225067, 5.541411, 12.089166], [2.904001, 1.08313, 12.024096], [4.268024, 5.267855, 10.101891], [6.489822, 3.600146, 10.110932], [3.172573, -0.840933, 10.111861], [8.139229, 5.804662, 10.103143], [4.842092, 1.38179, 10.101857], [6.176778, 5.53265, 8.157175], [8.408465, 3.844201, 8.157523], [5.106453, -0.529748, 8.151186], [7.331111, -2.219436, 8.151674], [3.987614, 7.179378, 8.104679], [8.12678, 5.799256, 6.293368], [4.760439, 1.448935, 6.146881], [4.207454, 5.191087, 6.148324], [6.5477, 3.641108, 6.16358], [3.213468, -0.891601, 6.164211]]}}], "run_times": ["r²SCAN equation of state in the DFT code (1 atoms): 6 s on 16 vCPUs (AMD EPYC).", "vibrations with the learned potential PET-OMat (108 atoms): 68 s on 16 vCPUs (Intel Xeon).", "search for sites, and vibrations, with the learned potential PET-OMat, 4 runs (88 to 108 atoms): 166 to 329 s each on 16 vCPUs (AMD EPYC, Intel Xeon).", "r²SCAN relaxation, 16 runs (88 to 109 atoms): 25 to 873 s each on 16 vCPUs (AMD EPYC, Intel Xeon).", "search for the boundary's structure with the learned potential PET-OMat, 3 runs (88 to 100 atoms): 54 to 67 s each on 16 vCPUs (AMD EPYC, Intel Xeon)."]}